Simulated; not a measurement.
{"material": "S in Ir at 650 K", "family": "solutes at the grain boundaries of liners, plugs and other chip metals", "design": {"metal": "Ir", "solute": "S", "kelvin": 650}, "subject": "A solute's segregation to high-angle grain boundaries of a metal", "method": "The DFT code: r²SCAN with PAW at 420 eV and Gaussian smearing of 0.2 eV, extrapolated to none, with spin where the host is Co, and a starting spin on solutes that may keep one. One solute lies in a crystal of 96 to 128 atoms, or at one of three high-angle boundaries in a periodic bicrystal of 80 to 112. The learned potential PET-OMat (or PET-MAD, for Ti, and for O and F in Co, Mo and W) picks up to four sites at each, and DFT relaxes them. The boundaries' widths, the harmonic vibrations and the thermal expansion come from such a potential. White and Coghlan's isotherm combines the sites. Each energy is corrected, from DFT's stress, for the strain that the cell would release if the grain could swell or the boundary widen. The boundary's stiffness is the potential's.", "check_against_measurements": {"summary": "No usable free energy of one solute was found measured in any of these metals, so the checks are on others. On fourteen pairs in Cu, Ni, Al, Pt and Nb, the change between two solutes was 0.28 eV off, against 0.46 for predicting no change, and on ten in Fe it was 0.55 against 0.35, mostly since P and S were 1.1 and 0.7 eV too strong, with nearly every large change in the right direction. The measured values were about 0.6 of ours, so the error grows with the strength. Four pairs in hcp metals were checked, which is too few for a verdict. Ca and Y in Mg (−0.37 and −0.25 eV) were near the −0.32 and −0.27 that we derived from single boundaries' profiles (Mouhib 2024, whose own value from the peak is about −0.16, and Robson 2016). Co and Cr in Zr were too strong by 1.2 and 0.5 eV, against tracer diffusion's −0.07 and 0 (Corvalán Moya 2007), and the cause is unchecked. In an as-grown Ru film, which needn't be at equilibrium, one impurity that segregates in our calculation wasn't enriched at the boundaries (Wang and co-workers). Nothing checks the deepest site or the added volume, and the clean boundaries' energies, which the reports print, failed a check against hot metals, by threefold in W and Mo.", "properties": {"free energy of segregation to the boundaries": {"bar": "unchecked", "least_change_taken_as_resolved": "0.7 eV"}}, "failed": {"a clean boundary's energy": "an error in a change of 0.60 in the logarithm, against a bar of 0.30 and 0.50 for predicting no change"}}, "limits": "Three ordered boundaries stand for a polycrystal's. The sites fill independently, so solutes neither attract nor repel one another, beyond their own images 5 to 10 Å away. Whether the solute would dissolve or precipitate isn't tested. A site is set aside if the boundary rebuilds around it and stays so without the solute. In the small cell one grain can slide about 1 Å towards a solute. Such sites are kept, and their number is rough. A solute with no preference comes out near −0.05 eV, since the sites that are counted can make several monolayers. The boundaries in Ti, hcp Co and Au include twins or other boundaries of low energy, since some that are more general rebuild in the potential. r²SCAN in the DFT code gives hcp Co a fault of −75 mJ/m², against a measured 27 (Korner 1983), and magnetises Pd, which is held nonmagnetic here. The causes are unchecked. A solute with spin starts from one state in each cell, and no lower one is sought. In test cells of non-magnetic metals, of which only Cu's had a grain boundary, other starts lowered none by more than 0.13 eV, except Co in Au (0.7 eV). At the twist boundaries of Ti and hcp Co, the k-mesh lacks some of the cell's symmetry along its long axis, which the DFT code may warn of. The effect wasn't measured.", "values": [{"property": "volume that one dissolved atom adds", "value": 2.438, "unit": "Å³"}, {"property": "free energy of segregation to the boundaries", "value": -1.686, "unit": "eV"}, {"property": "segregation energy at the deepest site that was calculated", "value": -2.052, "unit": "eV"}], "free_energy_of_segregation_eV_by_kelvin": {"400": -1.734, "500": -1.716, "600": -1.696, "700": -1.676, "800": -1.656, "900": -1.636}, "report": "Ir is fcc here, with a = 3.844 Å and a bulk modulus of 377 GPa.\nIn the grain, S (in place of one Ir, 3 neighbours at 2.30 Å and the next at 2.81) changes the volume by +2.44 Å³, or +17% of one Ir atom's. The learned potential PET-OMat relaxed that cell, and r²SCAN relaxed it further.\nThe energy to move one S from the grain to each site, without vibrations, so that a negative one attracts it. The learned potential PET-OMat picked and first relaxed these sites, and r²SCAN in the DFT code relaxed them further wherever its forces asked for that. A site's number names a place in that clean boundary, and is the same for every solute in this metal. Its count can take in other sites that are nearly alike.\n  Σ5(210) tilt, clean 1.67 J/m² at 0 K:\n    -2.05 eV, counted as 6.1 sites/nm² (in place of one Ir, 1.0 Å from site 1, 4 neighbours at 2.21–2.33 Å and the next at 2.81)\n    -1.78 eV, counted as 6.1 sites/nm² (in place of one Ir, 0.4 Å from site 2, 4 neighbours at 2.25–2.38 Å and the next at 2.78)\n    -1.68 eV, counted as 6.1 sites/nm² (in place of one Ir, 1.3 Å from site 4, 4 neighbours at 2.32–2.39 Å and the next at 2.82)\n  Σ9(221) tilt, clean 1.33 J/m² at 0 K:\n    -1.62 eV, counted as 9.0 sites/nm² (interstitial, with like sites only 2.72 Å apart, 8 neighbours at 2.20–2.79 Å and the next at 3.44)\n    -1.59 eV, counted as 9.0 sites/nm² (in place of one Ir, 1.1 Å from site 2, with like sites only 2.72 Å apart, 4 neighbours at 2.28–2.33 Å and the next at 2.98)\n    -1.38 eV, counted as 9.0 sites/nm² (interstitial, with like sites only 2.72 Å apart, 5 neighbours at 2.16–2.21 Å and the next at 3.07)\n  Σ5(100) twist, clean 1.35 J/m² at 0 K:\n    -1.81 eV, counted as 21.7 sites/nm² (in place of one Ir, 0.8 Å from site 1, with like sites only 2.50 Å apart, 4 neighbours at 2.22–2.39 Å and the next at 2.77)\n    -1.31 eV, counted as 5.4 sites/nm² (in place of one Ir, 0.7 Å from site 2, 4 neighbours at 2.37 Å and the next at 2.95)\nTo the three boundaries together, at 650 K and a quarter of a monolayer, the free energy of segregation is -1.69 eV. It would be -1.82 without the vibrations and thermal expansion, which are the learned potential's, on the structures that it relaxed.", "cells": [{"cell": "clean grain", "k_mesh": [6, 6, 6], "energy_eV": -1290461.7079003535, "stress_GPa": [[-0.1337, -0.0, -0.0], [-0.0, -0.1337, 0.0], [-0.0, 0.0, -0.1337]], "total_site_moment_bohr_magnetons": 0.0, "start_made_by": "the ideal lattice", "start_angstrom": {"symbols": ["Ir", "Ir", "Ir", "Ir", "Ir", "Ir", "Ir", "Ir", "Ir", "Ir", "Ir", "Ir", "Ir", "Ir", "Ir", "Ir", "Ir", "Ir", "Ir", "Ir", "Ir", "Ir", "Ir", "Ir", "Ir", "Ir", "Ir", "Ir", "Ir", "Ir", "Ir", "Ir", "Ir", "Ir", "Ir", "Ir", "Ir", "Ir", "Ir", "Ir", "Ir", "Ir", "Ir", "Ir", "Ir", "Ir", "Ir", "Ir", "Ir", "Ir", "Ir", "Ir", "Ir", "Ir", "Ir", "Ir", "Ir", "Ir", "Ir", "Ir", "Ir", "Ir", "Ir", "Ir", "Ir", "Ir", "Ir", "Ir", "Ir", "Ir", "Ir", "Ir", "Ir", "Ir", "Ir", "Ir", "Ir", "Ir", "Ir", "Ir", "Ir", "Ir", "Ir", "Ir", "Ir", "Ir", "Ir", "Ir", "Ir", "Ir", "Ir", "Ir", "Ir", "Ir", "Ir", "Ir", "Ir", "Ir", "Ir", "Ir", "Ir", "Ir", "Ir", "Ir", "Ir", "Ir", "Ir", "Ir"], "cell": [[11.5329, 0.0, 0.0], [0.0, 11.5329, 0.0], [0.0, 0.0, 11.5329]], "positions": [[0.0, 0.0, 0.0], [0.0, 1.92215, 1.92215], [1.92215, 0.0, 1.92215], [1.92215, 1.92215, 0.0], [0.0, 0.0, 3.8443], [0.0, 1.92215, 5.76645], [1.92215, 0.0, 5.76645], [1.92215, 1.92215, 3.8443], [0.0, 0.0, 7.6886], [0.0, 1.92215, 9.61075], [1.92215, 0.0, 9.61075], [1.92215, 1.92215, 7.6886], [0.0, 3.8443, 0.0], [0.0, 5.76645, 1.92215], [1.92215, 3.8443, 1.92215], [1.92215, 5.76645, 0.0], [0.0, 3.8443, 3.8443], [0.0, 5.76645, 5.76645], [1.92215, 3.8443, 5.76645], [1.92215, 5.76645, 3.8443], [0.0, 3.8443, 7.6886], [0.0, 5.76645, 9.61075], [1.92215, 3.8443, 9.61075], [1.92215, 5.76645, 7.6886], [0.0, 7.6886, 0.0], [0.0, 9.61075, 1.92215], [1.92215, 7.6886, 1.92215], [1.92215, 9.61075, 0.0], [0.0, 7.6886, 3.8443], [0.0, 9.61075, 5.76645], [1.92215, 7.6886, 5.76645], [1.92215, 9.61075, 3.8443], [0.0, 7.6886, 7.6886], [0.0, 9.61075, 9.61075], [1.92215, 7.6886, 9.61075], [1.92215, 9.61075, 7.6886], [3.8443, 0.0, 0.0], [3.8443, 1.92215, 1.92215], [5.76645, 0.0, 1.92215], [5.76645, 1.92215, 0.0], [3.8443, 0.0, 3.8443], [3.8443, 1.92215, 5.76645], [5.76645, 0.0, 5.76645], [5.76645, 1.92215, 3.8443], [3.8443, 0.0, 7.6886], [3.8443, 1.92215, 9.61075], [5.76645, 0.0, 9.61075], [5.76645, 1.92215, 7.6886], [3.8443, 3.8443, 0.0], [3.8443, 5.76645, 1.92215], [5.76645, 3.8443, 1.92215], [5.76645, 5.76645, 0.0], [3.8443, 3.8443, 3.8443], [3.8443, 5.76645, 5.76645], [5.76645, 3.8443, 5.76645], [5.76645, 5.76645, 3.8443], [3.8443, 3.8443, 7.6886], [3.8443, 5.76645, 9.61075], [5.76645, 3.8443, 9.61075], [5.76645, 5.76645, 7.6886], [3.8443, 7.6886, 0.0], [3.8443, 9.61075, 1.92215], [5.76645, 7.6886, 1.92215], [5.76645, 9.61075, 0.0], [3.8443, 7.6886, 3.8443], [3.8443, 9.61075, 5.76645], [5.76645, 7.6886, 5.76645], [5.76645, 9.61075, 3.8443], [3.8443, 7.6886, 7.6886], [3.8443, 9.61075, 9.61075], [5.76645, 7.6886, 9.61075], [5.76645, 9.61075, 7.6886], [7.6886, 0.0, 0.0], [7.6886, 1.92215, 1.92215], [9.61075, 0.0, 1.92215], [9.61075, 1.92215, 0.0], [7.6886, 0.0, 3.8443], [7.6886, 1.92215, 5.76645], [9.61075, 0.0, 5.76645], [9.61075, 1.92215, 3.8443], [7.6886, 0.0, 7.6886], [7.6886, 1.92215, 9.61075], [9.61075, 0.0, 9.61075], [9.61075, 1.92215, 7.6886], [7.6886, 3.8443, 0.0], [7.6886, 5.76645, 1.92215], [9.61075, 3.8443, 1.92215], [9.61075, 5.76645, 0.0], [7.6886, 3.8443, 3.8443], [7.6886, 5.76645, 5.76645], [9.61075, 3.8443, 5.76645], [9.61075, 5.76645, 3.8443], [7.6886, 3.8443, 7.6886], [7.6886, 5.76645, 9.61075], [9.61075, 3.8443, 9.61075], [9.61075, 5.76645, 7.6886], [7.6886, 7.6886, 0.0], [7.6886, 9.61075, 1.92215], [9.61075, 7.6886, 1.92215], [9.61075, 9.61075, 0.0], [7.6886, 7.6886, 3.8443], [7.6886, 9.61075, 5.76645], [9.61075, 7.6886, 5.76645], [9.61075, 9.61075, 3.8443], [7.6886, 7.6886, 7.6886], [7.6886, 9.61075, 9.61075], [9.61075, 7.6886, 9.61075], [9.61075, 9.61075, 7.6886]]}, "relaxed_by_dft_angstrom": {"symbols": ["Ir", "Ir", "Ir", "Ir", "Ir", "Ir", "Ir", "Ir", "Ir", "Ir", "Ir", "Ir", "Ir", "Ir", "Ir", "Ir", "Ir", "Ir", "Ir", "Ir", "Ir", "Ir", "Ir", "Ir", "Ir", "Ir", "Ir", "Ir", "Ir", "Ir", "Ir", "Ir", "Ir", "Ir", "Ir", "Ir", "Ir", "Ir", "Ir", "Ir", "Ir", "Ir", "Ir", "Ir", "Ir", "Ir", "Ir", "Ir", "Ir", "Ir", "Ir", "Ir", "Ir", "Ir", "Ir", "Ir", "Ir", "Ir", "Ir", "Ir", "Ir", "Ir", "Ir", "Ir", "Ir", "Ir", "Ir", "Ir", "Ir", "Ir", "Ir", "Ir", "Ir", "Ir", "Ir", "Ir", "Ir", "Ir", "Ir", "Ir", "Ir", "Ir", "Ir", "Ir", "Ir", "Ir", "Ir", "Ir", "Ir", "Ir", "Ir", "Ir", "Ir", "Ir", "Ir", "Ir", "Ir", "Ir", "Ir", "Ir", "Ir", "Ir", "Ir", "Ir", "Ir", "Ir", "Ir", "Ir"], "cell": [[11.5329, 0.0, 0.0], [0.0, 11.5329, 0.0], [0.0, 0.0, 11.5329]], "positions": [[-0.0, -0.0, -0.0], [-0.0, 1.92215, 1.92215], [1.92215, -0.0, 1.92215], [1.92215, 1.92215, -0.0], [-0.0, -0.0, 3.8443], [-0.0, 1.92215, 5.76645], [1.92215, -0.0, 5.76645], [1.92215, 1.92215, 3.8443], [-0.0, -0.0, 7.6886], [-0.0, 1.92215, 9.61075], [1.92215, -0.0, 9.61075], [1.92215, 1.92215, 7.6886], [-0.0, 3.8443, -0.0], [-0.0, 5.76645, 1.92215], [1.92215, 3.8443, 1.92215], [1.92215, 5.76645, -0.0], [-0.0, 3.8443, 3.8443], [-0.0, 5.76645, 5.76645], [1.92215, 3.8443, 5.76645], [1.92215, 5.76645, 3.8443], [-0.0, 3.8443, 7.6886], [-0.0, 5.76645, 9.61075], [1.92215, 3.8443, 9.61075], [1.92215, 5.76645, 7.6886], [-0.0, 7.6886, -0.0], [-0.0, 9.61075, 1.92215], [1.92215, 7.6886, 1.92215], [1.92215, 9.61075, -0.0], [-0.0, 7.6886, 3.8443], [-0.0, 9.61075, 5.76645], [1.92215, 7.6886, 5.76645], [1.92215, 9.61075, 3.8443], [-0.0, 7.6886, 7.6886], [-0.0, 9.61075, 9.61075], [1.92215, 7.6886, 9.61075], [1.92215, 9.61075, 7.6886], [3.8443, -0.0, -0.0], [3.8443, 1.92215, 1.92215], [5.76645, -0.0, 1.92215], [5.76645, 1.92215, -0.0], [3.8443, -0.0, 3.8443], [3.8443, 1.92215, 5.76645], [5.76645, -0.0, 5.76645], [5.76645, 1.92215, 3.8443], [3.8443, -0.0, 7.6886], [3.8443, 1.92215, 9.61075], [5.76645, -0.0, 9.61075], [5.76645, 1.92215, 7.6886], [3.8443, 3.8443, -0.0], [3.8443, 5.76645, 1.92215], [5.76645, 3.8443, 1.92215], [5.76645, 5.76645, -0.0], [3.8443, 3.8443, 3.8443], [3.8443, 5.76645, 5.76645], [5.76645, 3.8443, 5.76645], [5.76645, 5.76645, 3.8443], [3.8443, 3.8443, 7.6886], [3.8443, 5.76645, 9.61075], [5.76645, 3.8443, 9.61075], [5.76645, 5.76645, 7.6886], [3.8443, 7.6886, -0.0], [3.8443, 9.61075, 1.92215], [5.76645, 7.6886, 1.92215], [5.76645, 9.61075, -0.0], [3.8443, 7.6886, 3.8443], [3.8443, 9.61075, 5.76645], [5.76645, 7.6886, 5.76645], [5.76645, 9.61075, 3.8443], [3.8443, 7.6886, 7.6886], [3.8443, 9.61075, 9.61075], [5.76645, 7.6886, 9.61075], [5.76645, 9.61075, 7.6886], [7.6886, -0.0, -0.0], [7.6886, 1.92215, 1.92215], [9.61075, -0.0, 1.92215], [9.61075, 1.92215, -0.0], [7.6886, -0.0, 3.8443], [7.6886, 1.92215, 5.76645], [9.61075, -0.0, 5.76645], [9.61075, 1.92215, 3.8443], [7.6886, -0.0, 7.6886], [7.6886, 1.92215, 9.61075], [9.61075, -0.0, 9.61075], [9.61075, 1.92215, 7.6886], [7.6886, 3.8443, -0.0], [7.6886, 5.76645, 1.92215], [9.61075, 3.8443, 1.92215], [9.61075, 5.76645, -0.0], [7.6886, 3.8443, 3.8443], [7.6886, 5.76645, 5.76645], [9.61075, 3.8443, 5.76645], [9.61075, 5.76645, 3.8443], [7.6886, 3.8443, 7.6886], [7.6886, 5.76645, 9.61075], [9.61075, 3.8443, 9.61075], [9.61075, 5.76645, 7.6886], [7.6886, 7.6886, -0.0], [7.6886, 9.61075, 1.92215], [9.61075, 7.6886, 1.92215], [9.61075, 9.61075, -0.0], [7.6886, 7.6886, 3.8443], [7.6886, 9.61075, 5.76645], [9.61075, 7.6886, 5.76645], [9.61075, 9.61075, 3.8443], [7.6886, 7.6886, 7.6886], [7.6886, 9.61075, 9.61075], [9.61075, 7.6886, 9.61075], [9.61075, 9.61075, 7.6886]]}}, {"cell": "grain with one S", "site": "in place of one Ir, 3 neighbours at 2.30 Å and the next at 2.81", "energy_from_the_grain_eV": 0.0, "k_mesh": [6, 6, 6], "energy_eV": -1279416.3199801387, "stress_GPa": [[-0.7334, 0.0456, 0.0456], [0.0456, -0.7334, -0.0456], [0.0456, -0.0456, -0.7334]], "total_site_moment_bohr_magnetons": 0.0, "start_made_by": "relaxation in the learned potential PET-OMat", "start_angstrom": {"symbols": ["S", "Ir", "Ir", "Ir", "Ir", "Ir", "Ir", "Ir", "Ir", "Ir", "Ir", "Ir", "Ir", "Ir", "Ir", "Ir", "Ir", "Ir", "Ir", "Ir", "Ir", "Ir", "Ir", "Ir", "Ir", "Ir", "Ir", "Ir", "Ir", "Ir", "Ir", "Ir", "Ir", "Ir", "Ir", "Ir", "Ir", "Ir", "Ir", "Ir", "Ir", "Ir", "Ir", "Ir", "Ir", "Ir", "Ir", "Ir", "Ir", "Ir", "Ir", "Ir", "Ir", "Ir", "Ir", "Ir", "Ir", "Ir", "Ir", "Ir", "Ir", "Ir", "Ir", "Ir", "Ir", "Ir", "Ir", "Ir", "Ir", "Ir", "Ir", "Ir", "Ir", "Ir", "Ir", "Ir", "Ir", "Ir", "Ir", "Ir", "Ir", "Ir", "Ir", "Ir", "Ir", "Ir", "Ir", "Ir", "Ir", "Ir", "Ir", "Ir", "Ir", "Ir", "Ir", "Ir", "Ir", "Ir", "Ir", "Ir", "Ir", "Ir", "Ir", "Ir", "Ir", "Ir", "Ir", "Ir"], "cell": [[11.5329, 0.0, 0.0], [0.0, 11.5329, 0.0], [0.0, 0.0, 11.5329]], "positions": [[0.334186, -0.33054, -0.327268], [-0.010184, 1.934636, 1.937907], [1.930541, 0.023746, 1.960421], [1.930541, 1.957149, 0.027017], [-0.006874, 0.010521, 3.835296], [-0.001457, 1.930235, 5.77581], [1.919798, 0.005443, 5.77593], [1.920487, 1.927192, 3.852739], [-0.013009, 0.016656, 7.697811], [-0.020099, 1.957149, 9.609277], [1.941443, 0.038662, 9.598375], [1.925854, 1.925771, 7.693032], [-0.006874, 3.832024, 0.013793], [-0.001457, 5.772538, 1.933507], [1.920487, 3.849468, 1.930464], [1.919798, 5.772658, 0.008715], [-0.001167, 3.850539, 3.853811], [0.002829, 5.7553, 5.758572], [1.92589, 3.848871, 5.777567], [1.92589, 5.774295, 3.852143], [-0.001303, 3.853931, 7.692852], [-0.001797, 5.772658, 9.62002], [1.920511, 3.850736, 9.619307], [1.921419, 5.773729, 7.697889], [-0.013009, 7.69454, 0.019928], [-0.020099, 9.606005, 1.960421], [1.925854, 7.68976, 1.929042], [1.941443, 9.595104, 0.041934], [-0.001303, 7.68958, 3.857203], [-0.001797, 9.616748, 5.77593], [1.921419, 7.694617, 5.777001], [1.920511, 9.616035, 3.854008], [-0.00148, 7.677732, 7.681004], [-0.035015, 9.595104, 9.598375], [1.923891, 7.683181, 9.615927], [1.923891, 9.612656, 7.686453], [3.842007, 0.016656, 0.019928], [3.846848, 1.933234, 1.936506], [5.764009, 0.005104, 1.933507], [5.764009, 1.930235, 0.008376], [3.846967, 0.00495, 3.857203], [3.845045, 1.928941, 5.774935], [5.781246, 0.000818, 5.758572], [5.765073, 1.932358, 3.854638], [3.858814, 0.005126, 7.681004], [3.846786, 1.925771, 9.613964], [5.763889, 0.005443, 9.62002], [5.764883, 1.928941, 7.694773], [3.846967, 3.853931, 0.008222], [3.845045, 5.771663, 1.932213], [5.765073, 3.851366, 1.93563], [5.781246, 5.7553, 0.004089], [3.842299, 3.85082, 3.854092], [3.842373, 5.772711, 5.775983], [5.76388, 3.852653, 5.775939], [5.76388, 5.772667, 3.855925], [3.843089, 3.848776, 7.696729], [3.84193, 5.773729, 9.6184], [5.762252, 3.848871, 9.613929], [5.763836, 5.772711, 7.697446], [3.858814, 7.677732, 0.008398], [3.846786, 9.610692, 1.929042], [5.764883, 7.691502, 1.932213], [5.763889, 9.616748, 0.008715], [3.843089, 7.693457, 3.852048], [3.84193, 9.615128, 5.777001], [5.763836, 7.694174, 5.775983], [5.762252, 9.610657, 3.852143], [3.841021, 7.695526, 7.698798], [3.853365, 9.612656, 9.615927], [5.762818, 7.694617, 9.6184], [5.762818, 9.615128, 7.697889], [7.704522, 0.010521, 0.013793], [7.688073, 1.928476, 1.931747], [9.601911, 0.013831, 1.937907], [9.601911, 1.934636, 0.017102], [7.686008, 0.004814, 3.853811], [7.685181, 1.932358, 5.774745], [9.606312, 0.005104, 5.77581], [9.608071, 1.928476, 3.851745], [7.682616, 0.00495, 7.692852], [7.687079, 1.927192, 9.619331], [9.579397, 0.023746, 9.609277], [9.603313, 1.933234, 7.692971], [7.686008, 3.850539, 0.008086], [7.685181, 5.771474, 1.93563], [9.608071, 3.848473, 1.931747], [9.606312, 5.772538, 0.008376], [7.686735, 3.849812, 3.853084], [7.683893, 5.772667, 5.775939], [9.604189, 3.851366, 5.774745], [9.604189, 5.771474, 3.854638], [7.685727, 3.85082, 7.69752], [7.687676, 5.774295, 9.613929], [9.609355, 3.849468, 9.619331], [9.607605, 5.771663, 7.694773], [7.682616, 7.68958, 0.008222], [7.687079, 9.616059, 1.930464], [9.603313, 7.689699, 1.936506], [9.579397, 9.606005, 0.027017], [7.685727, 7.694248, 3.854092], [7.687676, 9.610657, 5.777567], [9.607605, 7.691502, 5.774935], [9.609355, 9.616059, 3.852739], [7.687771, 7.693457, 7.696729], [7.685811, 9.616035, 9.619307], [9.610776, 7.68976, 9.613964], [9.610776, 9.610692, 7.693032]]}, "relaxed_by_dft_angstrom": {"symbols": ["S", "Ir", "Ir", "Ir", "Ir", "Ir", "Ir", "Ir", "Ir", "Ir", "Ir", "Ir", "Ir", "Ir", "Ir", "Ir", "Ir", "Ir", "Ir", "Ir", "Ir", "Ir", "Ir", "Ir", "Ir", "Ir", "Ir", "Ir", "Ir", "Ir", "Ir", "Ir", "Ir", "Ir", "Ir", "Ir", "Ir", "Ir", "Ir", "Ir", "Ir", "Ir", "Ir", "Ir", "Ir", "Ir", "Ir", "Ir", "Ir", "Ir", "Ir", "Ir", "Ir", "Ir", "Ir", "Ir", "Ir", "Ir", "Ir", "Ir", "Ir", "Ir", "Ir", "Ir", "Ir", "Ir", "Ir", "Ir", "Ir", "Ir", "Ir", "Ir", "Ir", "Ir", "Ir", "Ir", "Ir", "Ir", "Ir", "Ir", "Ir", "Ir", "Ir", "Ir", "Ir", "Ir", "Ir", "Ir", "Ir", "Ir", "Ir", "Ir", "Ir", "Ir", "Ir", "Ir", "Ir", "Ir", "Ir", "Ir", "Ir", "Ir", "Ir", "Ir", "Ir", "Ir", "Ir", "Ir"], "cell": [[11.5329, 0.0, 0.0], [0.0, 11.5329, 0.0], [0.0, 0.0, 11.5329]], "positions": [[0.330226, -0.326579, -0.323307], [-0.011783, 1.935567, 1.938839], [1.929684, 0.02524, 1.957979], [1.929684, 1.954707, 0.028512], [-0.007634, 0.011281, 3.829199], [-0.002183, 1.927066, 5.775078], [1.918484, 0.006303, 5.7743], [1.920581, 1.927008, 3.850886], [-0.013609, 0.017255, 7.698394], [-0.021593, 1.954707, 9.610134], [1.939533, 0.038415, 9.600285], [1.925193, 1.927292, 7.692591], [-0.007634, 3.825927, 0.014553], [-0.002183, 5.771806, 1.930337], [1.920581, 3.847614, 1.93028], [1.918484, 5.771029, 0.009575], [-0.000733, 3.857346, 3.860618], [0.002643, 5.75703, 5.760302], [1.925919, 3.847655, 5.777494], [1.925919, 5.774223, 3.850926], [-0.00068, 3.858805, 7.686429], [-0.002657, 5.771029, 9.621334], [1.921224, 3.847144, 9.618594], [1.920723, 5.774578, 7.700836], [-0.013609, 7.695123, 0.020527], [-0.021593, 9.606863, 1.957979], [1.925193, 7.68932, 1.930564], [1.939533, 9.597014, 0.041687], [-0.00068, 7.683157, 3.862077], [-0.002657, 9.618063, 5.7743], [1.920723, 7.697564, 5.77785], [1.921224, 9.615323, 3.850416], [-0.000678, 7.675288, 7.67856], [-0.034768, 9.597014, 9.600285], [1.925584, 7.682425, 9.614234], [1.925584, 9.610962, 7.685697], [3.841424, 0.017255, 0.020527], [3.847581, 1.932604, 1.935876], [5.764741, 0.00583, 1.930337], [5.764741, 1.927066, 0.009101], [3.853389, 0.004327, 3.862077], [3.844122, 1.929586, 5.774743], [5.779517, 0.001004, 5.760302], [5.76531, 1.933411, 3.855387], [3.861258, 0.004324, 7.67856], [3.847227, 1.927292, 9.614625], [5.765518, 0.006303, 9.621334], [5.765076, 1.929586, 7.695697], [3.853389, 3.858805, 0.007599], [3.844122, 5.771471, 1.932857], [5.76531, 3.852115, 1.936683], [5.779517, 5.75703, 0.004275], [3.841056, 3.850653, 3.853925], [3.844075, 5.771746, 5.775018], [5.764167, 3.851729, 5.775652], [5.764167, 5.77238, 3.855001], [3.843606, 3.850066, 7.696212], [3.838982, 5.774578, 9.619095], [5.762324, 3.847655, 9.6139], [5.7648, 5.771746, 7.695744], [3.861258, 7.675288, 0.007596], [3.847227, 9.611353, 1.930564], [5.765076, 7.692425, 1.932857], [5.765518, 9.618063, 0.009575], [3.843606, 7.692941, 3.853338], [3.838982, 9.615824, 5.77785], [5.7648, 7.692472, 5.775018], [5.762324, 9.610628, 3.850926], [3.845044, 7.691502, 7.694774], [3.854121, 9.610962, 9.614234], [5.761969, 7.697564, 9.619095], [5.761969, 9.615824, 7.700836], [7.710619, 0.011281, 0.014553], [7.688293, 1.928408, 1.93168], [9.60098, 0.015429, 1.938839], [9.60098, 1.935567, 0.018701], [7.679201, 0.00438, 3.860618], [7.684432, 1.933411, 5.774508], [9.609481, 0.00583, 5.775078], [9.608138, 1.928408, 3.851525], [7.677742, 0.004327, 7.686429], [7.688933, 1.927008, 9.619237], [9.58184, 0.02524, 9.610134], [9.603943, 1.932604, 7.692237], [7.679201, 3.857346, 0.007652], [7.684432, 5.771237, 1.936683], [9.608138, 3.848254, 1.93168], [9.609481, 5.771806, 0.009101], [7.688239, 3.848308, 3.851579], [7.684817, 5.77238, 5.775652], [9.603136, 3.852115, 5.774508], [9.603136, 5.771237, 3.855387], [7.685893, 3.850653, 7.698763], [7.688892, 5.774223, 9.6139], [9.609538, 3.847614, 9.619237], [9.606961, 5.771471, 7.695697], [7.677742, 7.683157, 0.007599], [7.688933, 9.615965, 1.93028], [9.603943, 7.688966, 1.935876], [9.58184, 9.606863, 0.028512], [7.685893, 7.695491, 3.853925], [7.688892, 9.610628, 5.777494], [9.606961, 7.692425, 5.774743], [9.609538, 9.615965, 3.850886], [7.686481, 7.692941, 7.696212], [7.689402, 9.615323, 9.618594], [9.609254, 7.68932, 9.614625], [9.609254, 9.611353, 7.692591]]}}, {"cell": "clean Σ5(210) tilt boundary", "k_mesh": [4, 4, 2], "energy_eV": -1051473.5005912539, "stress_GPa": [[4.3526, 0.0093, -0.1325], [0.0093, 4.9771, -0.5506], [-0.1325, -0.5506, -0.8542]], "total_site_moment_bohr_magnetons": 0.0, "start_made_by": "relaxation in the learned potential PET-OMat", "start_angstrom": {"symbols": ["Ir", "Ir", "Ir", "Ir", "Ir", "Ir", "Ir", "Ir", "Ir", "Ir", "Ir", "Ir", "Ir", "Ir", "Ir", "Ir", "Ir", "Ir", "Ir", "Ir", "Ir", "Ir", "Ir", "Ir", "Ir", "Ir", "Ir", "Ir", "Ir", "Ir", "Ir", "Ir", "Ir", "Ir", "Ir", "Ir", "Ir", "Ir", "Ir", "Ir", "Ir", "Ir", "Ir", "Ir", "Ir", "Ir", "Ir", "Ir", "Ir", "Ir", "Ir", "Ir", "Ir", "Ir", "Ir", "Ir", "Ir", "Ir", "Ir", "Ir", "Ir", "Ir", "Ir", "Ir", "Ir", "Ir", "Ir", "Ir", "Ir", "Ir", "Ir", "Ir", "Ir", "Ir", "Ir", "Ir", "Ir", "Ir", "Ir", "Ir", "Ir", "Ir", "Ir", "Ir", "Ir", "Ir", "Ir", "Ir"], "cell": [[7.6886, 0.0, 0.0], [0.0, 8.596116, 0.0], [1.890114, -0.787977, 19.69206]], "positions": [[5.745089, 3.503248, 15.555771], [5.747424, 0.955729, 16.19717], [3.823644, 2.66085, 17.117439], [3.823365, 0.11737, 18.029207], [5.74536, 1.806899, 18.804414], [9.588914, -0.77176, 19.70333], [1.931605, 1.735617, 0.910186], [3.853599, 3.425146, 1.685393], [3.85332, 0.881667, 2.597161], [1.929541, 2.586787, 3.51743], [1.931875, 0.039269, 4.158829], [3.830864, 1.742707, 14.346239], [5.760221, 3.463011, 13.145209], [1.914911, 0.926556, 12.472252], [3.837182, 2.613787, 11.614304], [3.838353, 0.076797, 10.681749], [1.916332, 1.771258, 9.8573], [3.838612, 3.46572, 9.032851], [3.839782, 0.92873, 8.100296], [5.762053, 2.61596, 7.242348], [1.916743, 0.079505, 6.569391], [3.8461, 1.79981, 5.368361], [7.667239, 7.801306, 15.555771], [7.669574, 5.253787, 16.19717], [5.745794, 6.958908, 17.117439], [5.745515, 4.415428, 18.029207], [7.66751, 6.104957, 18.804414], [3.822464, 3.526299, 19.70333], [3.853755, 6.033675, 0.910186], [5.775749, 7.723204, 1.685393], [5.77547, 5.179725, 2.597161], [3.851691, 6.884845, 3.51743], [3.854025, 4.337327, 4.158829], [5.753014, 6.040765, 14.346239], [7.682371, 7.761069, 13.145209], [3.837061, 5.224614, 12.472252], [5.759332, 6.911845, 11.614304], [5.760503, 4.374855, 10.681749], [3.838482, 6.069316, 9.8573], [5.760762, 7.763778, 9.032851], [5.761932, 5.226788, 8.100296], [7.684203, 6.914018, 7.242348], [3.838893, 4.377563, 6.569391], [5.76825, 6.097868, 5.368361], [1.900789, 3.503248, 15.555771], [1.903124, 0.955729, 16.19717], [7.667944, 2.66085, 17.117439], [7.667665, 0.11737, 18.029207], [1.90106, 1.806899, 18.804414], [5.744614, -0.77176, 19.70333], [5.775905, 1.735617, 0.910186], [7.697899, 3.425146, 1.685393], [7.69762, 0.881667, 2.597161], [5.773841, 2.586787, 3.51743], [5.776175, 0.039269, 4.158829], [7.675164, 1.742707, 14.346239], [1.915921, 3.463011, 13.145209], [5.759211, 0.926556, 12.472252], [7.681482, 2.613787, 11.614304], [7.682653, 0.076797, 10.681749], [5.760632, 1.771258, 9.8573], [7.682912, 3.46572, 9.032851], [7.684082, 0.92873, 8.100296], [1.917753, 2.61596, 7.242348], [5.761043, 0.079505, 6.569391], [7.6904, 1.79981, 5.368361], [3.822939, 7.801306, 15.555771], [3.825274, 5.253787, 16.19717], [1.901494, 6.958908, 17.117439], [1.901215, 4.415428, 18.029207], [3.82321, 6.104957, 18.804414], [7.666764, 3.526299, 19.70333], [7.698055, 6.033675, 0.910186], [1.931449, 7.723204, 1.685393], [1.93117, 5.179725, 2.597161], [7.695991, 6.884845, 3.51743], [7.698325, 4.337327, 4.158829], [1.908714, 6.040765, 14.346239], [3.838071, 7.761069, 13.145209], [7.681361, 5.224614, 12.472252], [1.915032, 6.911845, 11.614304], [1.916203, 4.374855, 10.681749], [7.682782, 6.069316, 9.8573], [1.916462, 7.763778, 9.032851], [1.917632, 5.226788, 8.100296], [3.839903, 6.914018, 7.242348], [7.683193, 4.377563, 6.569391], [1.92395, 6.097868, 5.368361]]}, "relaxed_by_dft_angstrom": {"symbols": ["Ir", "Ir", "Ir", "Ir", "Ir", "Ir", "Ir", "Ir", "Ir", "Ir", "Ir", "Ir", "Ir", "Ir", "Ir", "Ir", "Ir", "Ir", "Ir", "Ir", "Ir", "Ir", "Ir", "Ir", "Ir", "Ir", "Ir", "Ir", "Ir", "Ir", "Ir", "Ir", "Ir", "Ir", "Ir", "Ir", "Ir", "Ir", "Ir", "Ir", "Ir", "Ir", "Ir", "Ir", "Ir", "Ir", "Ir", "Ir", "Ir", "Ir", "Ir", "Ir", "Ir", "Ir", "Ir", "Ir", "Ir", "Ir", "Ir", "Ir", "Ir", "Ir", "Ir", "Ir", "Ir", "Ir", "Ir", "Ir", "Ir", "Ir", "Ir", "Ir", "Ir", "Ir", "Ir", "Ir", "Ir", "Ir", "Ir", "Ir", "Ir", "Ir", "Ir", "Ir", "Ir", "Ir", "Ir", "Ir"], "cell": [[7.6886, 0.0, 0.0], [0.0, 8.596116, 0.0], [1.890114, -0.787977, 19.69206]], "positions": [[5.74507, 3.507151, 15.552543], [5.747005, 0.956034, 16.211395], [3.823816, 2.675228, 17.130633], [3.823173, 0.119091, 18.03017], [5.745044, 1.812595, 18.803664], [9.588914, -0.771759, 19.70333], [1.93192, 1.729922, 0.910936], [3.853791, 3.423425, 1.68443], [3.853148, 0.867288, 2.583967], [1.929959, 2.586482, 3.503205], [1.931894, 0.035366, 4.162057], [3.831095, 1.735178, 14.336162], [5.760134, 3.450643, 13.148311], [1.9144, 0.919624, 12.457436], [3.837119, 2.622709, 11.604818], [3.838188, 0.066675, 10.683471], [1.916332, 1.771258, 9.8573], [3.838776, 3.475842, 9.031129], [3.839846, 0.919807, 8.109782], [5.762564, 2.622892, 7.257164], [1.91683, 0.091873, 6.566289], [3.84587, 1.807338, 5.378438], [7.66722, 7.805209, 15.552543], [7.669155, 5.254092, 16.211395], [5.745966, 6.973286, 17.130633], [5.745323, 4.417149, 18.03017], [7.667194, 6.110653, 18.803664], [3.822464, 3.526299, 19.70333], [3.85407, 6.02798, 0.910936], [5.775941, 7.721483, 1.68443], [5.775298, 5.165346, 2.583967], [3.852109, 6.88454, 3.503205], [3.854044, 4.333424, 4.162057], [5.753245, 6.033236, 14.336162], [7.682284, 7.748701, 13.148311], [3.83655, 5.217682, 12.457436], [5.759269, 6.920767, 11.604818], [5.760338, 4.364733, 10.683471], [3.838482, 6.069316, 9.8573], [5.760926, 7.7739, 9.031129], [5.761996, 5.217865, 8.109782], [7.684714, 6.92095, 7.257164], [3.83898, 4.389931, 6.566289], [5.76802, 6.105396, 5.378438], [1.90077, 3.507151, 15.552543], [1.902705, 0.956034, 16.211395], [7.668116, 2.675228, 17.130633], [7.667473, 0.119091, 18.03017], [1.900744, 1.812595, 18.803664], [5.744614, -0.771759, 19.70333], [5.77622, 1.729922, 0.910936], [7.698091, 3.423425, 1.68443], [7.697448, 0.867288, 2.583967], [5.774259, 2.586482, 3.503205], [5.776194, 0.035366, 4.162057], [7.675395, 1.735178, 14.336162], [1.915834, 3.450643, 13.148311], [5.7587, 0.919624, 12.457436], [7.681419, 2.622709, 11.604818], [7.682488, 0.066675, 10.683471], [5.760632, 1.771258, 9.8573], [7.683076, 3.475842, 9.031129], [7.684146, 0.919807, 8.109782], [1.918264, 2.622892, 7.257164], [5.76113, 0.091873, 6.566289], [7.69017, 1.807338, 5.378438], [3.82292, 7.805209, 15.552543], [3.824855, 5.254092, 16.211395], [1.901666, 6.973286, 17.130633], [1.901023, 4.417149, 18.03017], [3.822894, 6.110653, 18.803664], [7.666764, 3.526299, 19.70333], [7.69837, 6.02798, 0.910936], [1.931641, 7.721483, 1.68443], [1.930998, 5.165346, 2.583967], [7.696409, 6.88454, 3.503205], [7.698344, 4.333424, 4.162057], [1.908945, 6.033236, 14.336162], [3.837984, 7.748701, 13.148311], [7.68085, 5.217682, 12.457436], [1.914969, 6.920767, 11.604818], [1.916038, 4.364733, 10.683471], [7.682782, 6.069316, 9.8573], [1.916626, 7.7739, 9.031129], [1.917696, 5.217865, 8.109782], [3.840414, 6.92095, 7.257164], [7.68328, 4.389931, 6.566289], [1.92372, 6.105396, 5.378438]]}}, {"cell": "Σ5(210) tilt boundary with one S", "site": "in place of one Ir, 1.0 Å from site 1, 4 neighbours at 2.21–2.33 Å and the next at 2.81", "energy_from_the_grain_eV": -2.052, "k_mesh": [4, 4, 2], "energy_eV": -1040430.1660067984, "stress_GPa": [[3.7867, -0.0005, -0.1402], [-0.0005, 3.4543, -0.2654], [-0.1402, -0.2654, -0.1893]], "total_site_moment_bohr_magnetons": 0.0, "start_made_by": "relaxation in the learned potential PET-OMat", "start_angstrom": {"symbols": ["Ir", "Ir", "Ir", "Ir", "Ir", "Ir", "Ir", "Ir", "Ir", "Ir", "Ir", "Ir", "Ir", "Ir", "Ir", "Ir", "Ir", "Ir", "Ir", "Ir", "Ir", "Ir", "S", "Ir", "Ir", "Ir", "Ir", "Ir", "Ir", "Ir", "Ir", "Ir", "Ir", "Ir", "Ir", "Ir", "Ir", "Ir", "Ir", "Ir", "Ir", "Ir", "Ir", "Ir", "Ir", "Ir", "Ir", "Ir", "Ir", "Ir", "Ir", "Ir", "Ir", "Ir", "Ir", "Ir", "Ir", "Ir", "Ir", "Ir", "Ir", "Ir", "Ir", "Ir", "Ir", "Ir", "Ir", "Ir", "Ir", "Ir", "Ir", "Ir", "Ir", "Ir", "Ir", "Ir", "Ir", "Ir", "Ir", "Ir", "Ir", "Ir", "Ir", "Ir", "Ir", "Ir", "Ir", "Ir"], "cell": [[7.6886, 0.0, 0.0], [0.0, 8.596116, 0.0], [1.890114, -0.787977, 19.69206]], "positions": [[5.737547, 3.573146, 15.560541], [5.731771, 0.976265, 16.234742], [3.825531, 2.720184, 17.147311], [3.825349, 0.169012, 18.0277], [5.742723, 1.852447, 18.826097], [9.587293, -0.734422, 19.697551], [1.933934, 1.76554, 0.91435], [3.858451, 3.463131, 1.69743], [3.85428, 0.897943, 2.593033], [1.931862, 2.618365, 3.512276], [1.933475, 0.080718, 4.171436], [3.831387, 1.716894, 14.303419], [5.730801, 3.394221, 13.142434], [1.92031, 0.861358, 12.457468], [3.83476, 2.565139, 11.601038], [3.835881, 0.005483, 10.695125], [1.908186, 1.707903, 9.863515], [3.835945, 3.412358, 9.037983], [3.837585, 0.859657, 8.117296], [5.76426, 2.564734, 7.267199], [1.904637, 0.023104, 6.577629], [3.847301, 1.796836, 5.365417], [7.671773, 8.605515, 15.332398], [7.670171, 5.285149, 16.250426], [5.752847, 6.982204, 17.107916], [5.748068, 4.454028, 18.038481], [7.668848, 6.160526, 18.774036], [3.824204, 3.556878, 19.714022], [3.843415, 6.076728, 0.903305], [5.778034, 7.756046, 1.689642], [5.777296, 5.203603, 2.589504], [3.854796, 6.915322, 3.507219], [3.85521, 4.376249, 4.166852], [5.727688, 5.967794, 14.316829], [7.678766, 7.636661, 13.301176], [3.834154, 5.169395, 12.447533], [5.768137, 6.862753, 11.643762], [5.756967, 4.302987, 10.690511], [3.836115, 6.011371, 9.86639], [5.757888, 7.715716, 9.05482], [5.757025, 5.160504, 8.126768], [7.682314, 6.864888, 7.272696], [3.835843, 4.325165, 6.571299], [5.767312, 6.094833, 5.368648], [1.912042, 3.575371, 15.561479], [1.921275, 0.977437, 16.235762], [7.669982, 2.735146, 17.157974], [7.669842, 0.145175, 18.030175], [1.907037, 1.852517, 18.826441], [5.750239, -0.734061, 19.697281], [5.778475, 1.763566, 0.901478], [7.697557, 3.462928, 1.698521], [7.700162, 0.89754, 2.592485], [5.776528, 2.6122, 3.487208], [5.777786, 0.073693, 4.16926], [7.675854, 2.013972, 14.317675], [1.938828, 3.392797, 13.143626], [5.748434, 0.861787, 12.457856], [7.678906, 2.572047, 11.606712], [7.679509, -0.024522, 10.761124], [5.763551, 1.708285, 9.863297], [7.680834, 3.415003, 9.037161], [7.681594, 0.841217, 8.161405], [1.91169, 2.563828, 7.269447], [5.767163, 0.026899, 6.576092], [7.689953, 1.795356, 5.366989], [3.825064, 7.827174, 15.559328], [3.82717, 5.280488, 16.202841], [1.898217, 6.982899, 17.1081], [1.90275, 4.454323, 18.038763], [3.825151, 6.15208, 18.817755], [7.668748, 3.563146, 19.716091], [7.71348, 6.076873, 0.903442], [1.933942, 7.767702, 1.700712], [1.932974, 5.198138, 2.589476], [7.697574, 6.915309, 3.507358], [7.700741, 4.376734, 4.167534], [1.933621, 5.966609, 14.315878], [3.834727, 7.687337, 13.161291], [7.678178, 5.156437, 12.47942], [1.900941, 6.862313, 11.644329], [1.913959, 4.302871, 10.691467], [7.679986, 6.008518, 9.871506], [1.914772, 7.715251, 9.057062], [1.917943, 5.16061, 8.127054], [3.838112, 6.869515, 7.267856], [7.680167, 4.325493, 6.572091], [1.92527, 6.093642, 5.371756]]}, "relaxed_by_dft_angstrom": {"symbols": ["Ir", "Ir", "Ir", "Ir", "Ir", "Ir", "Ir", "Ir", "Ir", "Ir", "Ir", "Ir", "Ir", "Ir", "Ir", "Ir", "Ir", "Ir", "Ir", "Ir", "Ir", "Ir", "S", "Ir", "Ir", "Ir", "Ir", "Ir", "Ir", "Ir", "Ir", "Ir", "Ir", "Ir", "Ir", "Ir", "Ir", "Ir", "Ir", "Ir", "Ir", "Ir", "Ir", "Ir", "Ir", "Ir", "Ir", "Ir", "Ir", "Ir", "Ir", "Ir", "Ir", "Ir", "Ir", "Ir", "Ir", "Ir", "Ir", "Ir", "Ir", "Ir", "Ir", "Ir", "Ir", "Ir", "Ir", "Ir", "Ir", "Ir", "Ir", "Ir", "Ir", "Ir", "Ir", "Ir", "Ir", "Ir", "Ir", "Ir", "Ir", "Ir", "Ir", "Ir", "Ir", "Ir", "Ir", "Ir"], "cell": [[7.6886, 0.0, 0.0], [0.0, 8.596116, 0.0], [1.890114, -0.787977, 19.69206]], "positions": [[5.735732, 3.57202, 15.566196], [5.739431, 0.957745, 16.235255], [3.824168, 2.703205, 17.137565], [3.823324, 0.160814, 18.027054], [5.742255, 1.851026, 18.832984], [9.586811, -0.735533, 19.697398], [1.932543, 1.769207, 0.914788], [3.856206, 3.468997, 1.702504], [3.85343, 0.901008, 2.596149], [1.932018, 2.616071, 3.511505], [1.931689, 0.086121, 4.173427], [3.833014, 1.697843, 14.308701], [5.716405, 3.403702, 13.135279], [1.926462, 0.856412, 12.453915], [3.835827, 2.561765, 11.59899], [3.837646, 0.003614, 10.695994], [1.908475, 1.70276, 9.865608], [3.837363, 3.402096, 9.03804], [3.83828, 0.854184, 8.122638], [5.765471, 2.559498, 7.264845], [1.909232, 0.009785, 6.580109], [3.847171, 1.790983, 5.362743], [7.668693, 8.715342, 15.238895], [7.669041, 5.280122, 16.254541], [5.752589, 6.974202, 17.11428], [5.748366, 4.453606, 18.038836], [7.668131, 6.160351, 18.779219], [3.823294, 3.554453, 19.716559], [3.840372, 6.079822, 0.905038], [5.775984, 7.760121, 1.692234], [5.776307, 5.206501, 2.588723], [3.856024, 6.917656, 3.505392], [3.853047, 4.385624, 4.167793], [5.713485, 5.979457, 14.327225], [7.679789, 7.637713, 13.29598], [3.835353, 5.16727, 12.461507], [5.773156, 6.853256, 11.651277], [5.756837, 4.303189, 10.686698], [3.837199, 6.005993, 9.866808], [5.758405, 7.706192, 9.059117], [5.757241, 5.155401, 8.129174], [7.682865, 6.856827, 7.270319], [3.838327, 4.312818, 6.571058], [5.769573, 6.092769, 5.359364], [1.913421, 3.575294, 15.567188], [1.909877, 0.958307, 16.233024], [7.669238, 2.722382, 17.158435], [7.66829, 0.148052, 18.045457], [1.905009, 1.850612, 18.832907], [5.747881, -0.734971, 19.697341], [5.777206, 1.76776, 0.904669], [7.696519, 3.46858, 1.703412], [7.698133, 0.902565, 2.598423], [5.773334, 2.615992, 3.491908], [5.776861, 0.081375, 4.171551], [7.676985, 2.130504, 14.31318], [1.955984, 3.402054, 13.136319], [5.745262, 0.857257, 12.453982], [7.680554, 2.569636, 11.609746], [7.680674, -0.021798, 10.757038], [5.766415, 1.703351, 9.864207], [7.682415, 3.403449, 9.04059], [7.683251, 0.837021, 8.158499], [1.913052, 2.558922, 7.264461], [5.765929, 0.013643, 6.578566], [7.692397, 1.792589, 5.351407], [3.824242, 7.817373, 15.560769], [3.826368, 5.271939, 16.21328], [1.896478, 6.973633, 17.113984], [1.899683, 4.453644, 18.039473], [3.823487, 6.144446, 18.827292], [7.6672, 3.56442, 19.717364], [7.713544, 6.079931, 0.904962], [1.932636, 7.772138, 1.704541], [1.931152, 5.203088, 2.596192], [7.693338, 6.917934, 3.504273], [7.700308, 4.388173, 4.168146], [1.950506, 5.980018, 14.327041], [3.83677, 7.687595, 13.155517], [7.679929, 5.150904, 12.476759], [1.898091, 6.853242, 11.652647], [1.917016, 4.303536, 10.687403], [7.681685, 6.003423, 9.870805], [1.916636, 7.705543, 9.061207], [1.919768, 5.155251, 8.128673], [3.840078, 6.861049, 7.263101], [7.680309, 4.312569, 6.572197], [1.925922, 6.091544, 5.356121]]}}, {"cell": "Σ5(210) tilt boundary with one S", "site": "in place of one Ir, 0.4 Å from site 2, 4 neighbours at 2.25–2.38 Å and the next at 2.78", "energy_from_the_grain_eV": -1.782, "k_mesh": [4, 4, 2], "energy_eV": -1040429.8855790476, "stress_GPa": [[4.1995, 0.0124, -0.1142], [0.0124, 3.5989, -0.1652], [-0.1142, -0.1652, 0.4595]], "total_site_moment_bohr_magnetons": 0.0, "start_made_by": "relaxation in the learned potential PET-OMat", "start_angstrom": {"symbols": ["Ir", "Ir", "Ir", "Ir", "Ir", "Ir", "Ir", "Ir", "Ir", "Ir", "Ir", "Ir", "Ir", "Ir", "Ir", "Ir", "Ir", "Ir", "Ir", "Ir", "Ir", "Ir", "Ir", "Ir", "Ir", "Ir", "Ir", "Ir", "Ir", "Ir", "Ir", "Ir", "Ir", "Ir", "Ir", "Ir", "Ir", "Ir", "Ir", "Ir", "Ir", "Ir", "Ir", "Ir", "Ir", "Ir", "Ir", "Ir", "Ir", "Ir", "Ir", "Ir", "Ir", "Ir", "Ir", "Ir", "Ir", "Ir", "Ir", "Ir", "Ir", "Ir", "Ir", "Ir", "Ir", "Ir", "Ir", "Ir", "Ir", "Ir", "Ir", "Ir", "Ir", "Ir", "Ir", "Ir", "Ir", "Ir", "S", "Ir", "Ir", "Ir", "Ir", "Ir", "Ir", "Ir", "Ir", "Ir"], "cell": [[7.6886, 0.0, 0.0], [0.0, 8.596116, 0.0], [1.890114, -0.787977, 19.69206]], "positions": [[5.753535, 3.450838, 15.569484], [5.737056, 0.907399, 16.186129], [3.826532, 2.627062, 17.131075], [3.826237, 0.047444, 17.957289], [5.745612, 1.759097, 18.795676], [9.593909, -0.812992, 19.693797], [1.935529, 1.678875, 0.883779], [3.856082, 3.377381, 1.683155], [3.855484, 0.826489, 2.580239], [1.936452, 2.549104, 3.493372], [1.934564, -0.009089, 4.167207], [3.828431, 1.81269, 14.3683], [5.769989, 3.528184, 13.162744], [1.848144, 1.032794, 12.460953], [3.834097, 2.638992, 11.651244], [3.835482, 0.134269, 10.719236], [1.917324, 1.837154, 9.871236], [3.835961, 3.547154, 9.049629], [3.836505, 0.98004, 8.128738], [5.762217, 2.680244, 7.268148], [1.916869, 0.155687, 6.576397], [3.841115, 1.823547, 5.433778], [7.669771, 7.734663, 15.571051], [7.671373, 5.20021, 16.249331], [5.72205, 6.934887, 17.102796], [5.74394, 4.369553, 18.030434], [7.670656, 6.074548, 18.791825], [3.824813, 3.479162, 19.709055], [3.863097, 5.984763, 0.904236], [5.77968, 7.681995, 1.680535], [5.778099, 5.127085, 2.587189], [3.856339, 6.853295, 3.504032], [3.856028, 4.291234, 4.172181], [5.832795, 5.963477, 14.429995], [7.678753, 7.859862, 13.178706], [3.833705, 5.222846, 12.493592], [5.728514, 7.01625, 11.679745], [5.764235, 4.421348, 10.69459], [3.835193, 6.143962, 9.885606], [5.759365, 7.845064, 9.049905], [5.76188, 5.283778, 8.132431], [7.68177, 6.983577, 7.267781], [3.835475, 4.458083, 6.582045], [5.762871, 6.12493, 5.410642], [1.898147, 3.450558, 15.569319], [1.917094, 0.907744, 16.186358], [7.670251, 2.620891, 17.13578], [7.670159, 0.074004, 18.022336], [1.9061, 1.758661, 18.794604], [5.744775, -0.813463, 19.693842], [5.779109, 1.684567, 0.908018], [7.702275, 3.376736, 1.679943], [7.701601, 0.829018, 2.581851], [5.774388, 2.553851, 3.509709], [5.781008, -0.006089, 4.168617], [7.672749, 1.750304, 14.40216], [1.899327, 3.529202, 13.163025], [5.819831, 1.03302, 12.45997], [7.679268, 2.731873, 11.574965], [7.679339, 0.121822, 10.694146], [5.75324, 1.837017, 9.870826], [7.67966, 3.549037, 9.02475], [7.681127, 0.977128, 8.115983], [1.912663, 2.680266, 7.267226], [5.753184, 0.155222, 6.577083], [7.687914, 1.820215, 5.40079], [3.826699, 7.798576, 15.299619], [3.827391, 5.222673, 16.208979], [1.931234, 6.934426, 17.101285], [1.908222, 4.369319, 18.029959], [3.825519, 6.067429, 18.791265], [7.669602, 3.48149, 19.707575], [7.69577, 5.984226, 0.904191], [1.934286, 7.678405, 1.675235], [1.934678, 5.128593, 2.58343], [7.69875, 6.85107, 3.503028], [7.70392, 4.285911, 4.166829], [1.82404, 5.964884, 14.432221], [3.832952, 7.458999, 13.021019], [7.677862, 5.3022, 12.48085], [1.939576, 7.016766, 11.678644], [1.906676, 4.421104, 10.694572], [7.680003, 6.1384, 9.875837], [1.912053, 7.84524, 9.048982], [1.911719, 5.283348, 8.132429], [3.837343, 6.974986, 7.280873], [7.679386, 4.467166, 6.572174], [1.922425, 6.12221, 5.406115]]}, "relaxed_by_dft_angstrom": {"symbols": ["Ir", "Ir", "Ir", "Ir", "Ir", "Ir", "Ir", "Ir", "Ir", "Ir", "Ir", "Ir", "Ir", "Ir", "Ir", "Ir", "Ir", "Ir", "Ir", "Ir", "Ir", "Ir", "Ir", "Ir", "Ir", "Ir", "Ir", "Ir", "Ir", "Ir", "Ir", "Ir", "Ir", "Ir", "Ir", "Ir", "Ir", "Ir", "Ir", "Ir", "Ir", "Ir", "Ir", "Ir", "Ir", "Ir", "Ir", "Ir", "Ir", "Ir", "Ir", "Ir", "Ir", "Ir", "Ir", "Ir", "Ir", "Ir", "Ir", "Ir", "Ir", "Ir", "Ir", "Ir", "Ir", "Ir", "Ir", "Ir", "Ir", "Ir", "Ir", "Ir", "Ir", "Ir", "Ir", "Ir", "Ir", "Ir", "S", "Ir", "Ir", "Ir", "Ir", "Ir", "Ir", "Ir", "Ir", "Ir"], "cell": [[7.6886, 0.0, 0.0], [0.0, 8.596116, 0.0], [1.890114, -0.787977, 19.69206]], "positions": [[5.752741, 3.436887, 15.572781], [5.72955, 0.899621, 16.179726], [3.824038, 2.61952, 17.129335], [3.823858, 0.037457, 17.967543], [5.74287, 1.743814, 18.793374], [9.591871, -0.82527, 19.695409], [1.932908, 1.666203, 0.887553], [3.853942, 3.364491, 1.681413], [3.853346, 0.818832, 2.579273], [1.930702, 2.541072, 3.499222], [1.933862, -0.022435, 4.166745], [3.828509, 1.806996, 14.364563], [5.780443, 3.543901, 13.161909], [1.847739, 1.04881, 12.452451], [3.836617, 2.63314, 11.643595], [3.838297, 0.151319, 10.670253], [1.92087, 1.857852, 9.866676], [3.838656, 3.561335, 9.042652], [3.83954, 0.998948, 8.110048], [5.762674, 2.699038, 7.260417], [1.918327, 0.174517, 6.572809], [3.841486, 1.822553, 5.431949], [7.667201, 7.725656, 15.56606], [7.670026, 5.19037, 16.243061], [5.727567, 6.917059, 17.103052], [5.742505, 4.354485, 18.032486], [7.66809, 6.058993, 18.794167], [3.822751, 3.464151, 19.712351], [3.859462, 5.970444, 0.902365], [5.776315, 7.666693, 1.677694], [5.774939, 5.11825, 2.589936], [3.853181, 6.843762, 3.503412], [3.852897, 4.276408, 4.174238], [5.830435, 5.964528, 14.453706], [7.683028, 7.882879, 13.173005], [3.836298, 5.212285, 12.481167], [5.713596, 7.045896, 11.674828], [5.767301, 4.439255, 10.691748], [3.83801, 6.166882, 9.879751], [5.76682, 7.867335, 9.040415], [5.766091, 5.301572, 8.128245], [7.684164, 6.998529, 7.258233], [3.839434, 4.478246, 6.580711], [5.760563, 6.136764, 5.42198], [1.894116, 3.436684, 15.57264], [1.919905, 0.899689, 16.179964], [7.668145, 2.609743, 17.133963], [7.667656, 0.060427, 18.018737], [1.903888, 1.743803, 18.792844], [5.74226, -0.825631, 19.69467], [5.776662, 1.669384, 0.903977], [7.699165, 3.363585, 1.677196], [7.698573, 0.820282, 2.581696], [5.774459, 2.545373, 3.5093], [5.776763, -0.018567, 4.16776], [7.672155, 1.751458, 14.417866], [1.895285, 3.544822, 13.162234], [5.824902, 1.048451, 12.451228], [7.681491, 2.737651, 11.574732], [7.682439, 0.142413, 10.691954], [5.755415, 1.857893, 9.866513], [7.682912, 3.571192, 9.020103], [7.683606, 0.997673, 8.109864], [1.917444, 2.698666, 7.261918], [5.75909, 0.173532, 6.573202], [7.689324, 1.829705, 5.418413], [3.824428, 7.780226, 15.337748], [3.824386, 5.206203, 16.221447], [1.92084, 6.917677, 17.102748], [1.905069, 4.354572, 18.03241], [3.822998, 6.052383, 18.790775], [7.666894, 3.466677, 19.711704], [7.693988, 5.969962, 0.904056], [1.931962, 7.666328, 1.67334], [1.932458, 5.118506, 2.58427], [7.695795, 6.842557, 3.507432], [7.70133, 4.273181, 4.167306], [1.823685, 5.967464, 14.455065], [3.840087, 7.369727, 13.107061], [7.680281, 5.320745, 12.482457], [1.961908, 7.046951, 11.674857], [1.90892, 4.439345, 10.691699], [7.68276, 6.158348, 9.873546], [1.910237, 7.867202, 9.039896], [1.913395, 5.301979, 8.126955], [3.840261, 6.989181, 7.269513], [7.683072, 4.483951, 6.567986], [1.926914, 6.135503, 5.420369]]}}, {"cell": "Σ5(210) tilt boundary with one S", "site": "in place of one Ir, 1.3 Å from site 4, 4 neighbours at 2.32–2.39 Å and the next at 2.82", "energy_from_the_grain_eV": -1.678, "k_mesh": [4, 4, 2], "energy_eV": -1040429.7921772831, "stress_GPa": [[3.3986, -0.0167, -0.124], [-0.0167, 3.9295, 0.1383], [-0.124, 0.1383, -1.4447]], "total_site_moment_bohr_magnetons": 0.0, "start_made_by": "relaxation in the learned potential PET-OMat", "start_angstrom": {"symbols": ["Ir", "Ir", "Ir", "Ir", "Ir", "Ir", "Ir", "Ir", "Ir", "Ir", "Ir", "Ir", "Ir", "Ir", "Ir", "Ir", "Ir", "Ir", "Ir", "Ir", "Ir", "Ir", "Ir", "Ir", "Ir", "Ir", "Ir", "Ir", "Ir", "Ir", "Ir", "Ir", "Ir", "Ir", "Ir", "Ir", "Ir", "Ir", "Ir", "Ir", "Ir", "Ir", "Ir", "Ir", "Ir", "S", "Ir", "Ir", "Ir", "Ir", "Ir", "Ir", "Ir", "Ir", "Ir", "Ir", "Ir", "Ir", "Ir", "Ir", "Ir", "Ir", "Ir", "Ir", "Ir", "Ir", "Ir", "Ir", "Ir", "Ir", "Ir", "Ir", "Ir", "Ir", "Ir", "Ir", "Ir", "Ir", "Ir", "Ir", "Ir", "Ir", "Ir", "Ir", "Ir", "Ir", "Ir", "Ir"], "cell": [[7.6886, 0.0, 0.0], [0.0, 8.596116, 0.0], [1.890114, -0.787977, 19.69206]], "positions": [[5.74654, 3.439827, 15.588978], [5.745966, 0.889883, 16.28497], [3.846982, 2.618363, 17.213097], [3.809787, 0.047686, 18.041382], [5.747032, 1.725841, 18.849457], [9.58965, -0.829498, 19.71302], [1.929338, 1.662502, 0.93267], [3.855625, 3.353385, 1.709448], [3.855101, 0.810686, 2.60661], [1.93489, 2.535098, 3.526184], [1.933725, -0.032342, 4.179659], [3.996675, 1.803368, 14.312086], [5.759284, 3.56946, 13.15621], [1.912221, 0.985241, 12.548603], [3.826185, 2.722866, 11.597773], [3.818791, 0.153576, 10.694155], [1.914967, 1.858422, 9.881225], [3.835755, 3.560458, 9.034907], [3.838175, 0.998603, 8.119321], [5.760949, 2.6955, 7.266582], [1.913991, 0.178065, 6.579841], [3.842041, 1.823074, 5.423289], [7.66953, 7.717387, 15.593647], [7.700741, 5.173289, 16.224985], [5.746435, 6.900059, 17.150116], [5.747127, 4.340073, 18.047357], [7.66463, 6.024927, 18.815536], [3.82398, 3.458058, 19.736898], [3.855838, 5.959452, 0.9368], [5.771173, 7.657501, 1.688089], [5.776444, 5.112089, 2.60309], [3.853341, 6.83471, 3.524415], [3.857138, 4.270719, 4.183611], [5.751712, 6.068775, 14.355502], [7.638982, 7.819868, 13.165969], [3.831776, 5.297271, 12.482639], [5.757833, 6.992316, 11.581875], [5.758523, 4.442981, 10.687357], [3.834834, 6.15425, 9.87742], [5.759082, 7.864228, 9.043127], [5.760904, 5.298807, 8.115336], [7.680559, 6.992308, 7.27289], [3.837647, 4.477274, 6.579818], [5.765363, 6.123087, 5.423428], [1.904543, 3.249851, 15.618951], [1.911001, 0.987235, 14.984521], [7.646926, 2.615913, 17.210053], [7.681718, 0.046942, 18.041569], [1.901957, 1.728208, 18.808248], [5.745652, -0.838411, 19.723098], [5.7829, 1.662445, 0.932677], [7.699695, 3.361003, 1.706728], [7.699554, 0.809056, 2.603197], [5.773697, 2.534784, 3.527017], [5.779414, -0.032664, 4.178799], [7.505885, 1.791228, 14.328709], [1.916462, 3.615424, 13.203824], [5.757542, 0.997396, 12.436211], [7.690811, 2.722836, 11.59793], [7.698791, 0.153655, 10.694257], [5.758831, 1.854094, 9.872826], [7.682654, 3.5602, 9.03547], [7.682314, 0.998852, 8.120127], [1.916555, 2.696307, 7.257946], [5.759419, 0.179249, 6.578367], [7.68741, 1.822627, 5.422304], [3.822211, 7.717867, 15.593248], [3.795146, 5.173014, 16.225525], [1.901956, 6.913993, 17.16515], [1.902109, 4.317238, 18.027945], [3.828458, 6.025272, 18.814961], [7.667677, 3.458107, 19.736336], [7.700278, 5.959149, 0.920792], [1.940077, 7.657617, 1.687899], [1.934027, 5.111458, 2.602673], [7.699317, 6.835478, 3.514873], [7.700752, 4.267815, 4.173391], [1.905147, 6.074657, 14.389824], [3.877113, 7.821253, 13.16635], [7.684461, 5.296119, 12.482612], [1.913941, 7.003068, 11.616171], [1.914704, 4.447625, 10.684367], [7.682933, 6.154009, 9.877577], [1.915054, 7.857117, 9.036211], [1.914796, 5.295931, 8.110929], [3.84091, 6.993363, 7.273798], [7.679561, 4.476456, 6.575232], [1.919193, 6.123574, 5.427705]]}, "relaxed_by_dft_angstrom": {"symbols": ["Ir", "Ir", "Ir", "Ir", "Ir", "Ir", "Ir", "Ir", "Ir", "Ir", "Ir", "Ir", "Ir", "Ir", "Ir", "Ir", "Ir", "Ir", "Ir", "Ir", "Ir", "Ir", "Ir", "Ir", "Ir", "Ir", "Ir", "Ir", "Ir", "Ir", "Ir", "Ir", "Ir", "Ir", "Ir", "Ir", "Ir", "Ir", "Ir", "Ir", "Ir", "Ir", "Ir", "Ir", "Ir", "S", "Ir", "Ir", "Ir", "Ir", "Ir", "Ir", "Ir", "Ir", "Ir", "Ir", "Ir", "Ir", "Ir", "Ir", "Ir", "Ir", "Ir", "Ir", "Ir", "Ir", "Ir", "Ir", "Ir", "Ir", "Ir", "Ir", "Ir", "Ir", "Ir", "Ir", "Ir", "Ir", "Ir", "Ir", "Ir", "Ir", "Ir", "Ir", "Ir", "Ir", "Ir", "Ir"], "cell": [[7.6886, 0.0, 0.0], [0.0, 8.596116, 0.0], [1.890114, -0.787977, 19.69206]], "positions": [[5.747031, 3.406947, 15.594681], [5.745296, 0.868847, 16.285374], [3.848649, 2.590128, 17.205318], [3.809608, 0.012362, 18.031824], [5.745016, 1.692808, 18.847312], [9.588687, -0.852635, 19.708884], [1.925995, 1.634664, 0.922338], [3.854073, 3.323655, 1.701499], [3.852577, 0.791338, 2.603872], [1.933846, 2.514336, 3.528307], [1.933218, -0.058542, 4.18064], [4.000148, 1.828053, 14.307544], [5.760192, 3.595052, 13.151731], [1.912603, 1.002763, 12.559607], [3.829073, 2.749707, 11.593166], [3.819976, 0.184076, 10.693549], [1.917404, 1.887345, 9.883596], [3.83643, 3.593775, 9.030562], [3.840081, 1.031632, 8.106729], [5.762279, 2.72145, 7.269363], [1.915256, 0.210049, 6.577286], [3.843063, 1.835334, 5.441569], [7.668475, 7.663192, 15.592379], [7.689134, 5.143609, 16.227514], [5.745821, 6.876211, 17.152375], [5.74589, 4.320089, 18.044819], [7.664738, 5.994659, 18.815893], [3.822587, 3.428995, 19.738498], [3.85453, 5.925368, 0.93811], [5.770182, 7.63119, 1.684518], [5.77475, 5.091644, 2.605603], [3.850705, 6.811735, 3.531782], [3.853992, 4.243211, 4.186672], [5.751844, 6.047324, 14.370932], [7.635381, 7.852461, 13.172448], [3.833646, 5.325765, 12.482359], [5.759047, 7.022953, 11.57571], [5.760469, 4.479417, 10.689144], [3.835012, 6.183311, 9.875719], [5.760401, 7.895017, 9.039193], [5.762709, 5.332804, 8.111378], [7.684166, 7.019855, 7.273224], [3.841855, 4.508316, 6.57674], [5.767398, 6.140498, 5.437755], [1.902902, 3.260613, 15.618215], [1.911931, 1.038948, 14.949406], [7.643697, 2.587516, 17.202412], [7.680255, 0.011578, 18.033505], [1.900768, 1.695352, 18.801468], [5.744069, -0.869938, 19.729697], [5.782003, 1.634432, 0.92295], [7.697725, 3.331908, 1.713611], [7.697864, 0.787928, 2.600752], [5.769616, 2.514139, 3.529217], [5.775254, -0.059353, 4.179616], [7.504877, 1.820283, 14.319271], [1.917737, 3.647008, 13.192945], [5.759077, 1.012565, 12.429352], [7.690264, 2.750136, 11.592629], [7.700818, 0.184566, 10.694245], [5.75982, 1.885893, 9.870192], [7.685575, 3.59253, 9.031663], [7.684079, 1.032173, 8.11061], [1.918065, 2.721488, 7.264301], [5.764142, 0.20749, 6.574948], [7.687592, 1.840821, 5.443179], [3.821823, 7.661833, 15.591776], [3.804944, 5.143535, 16.227678], [1.901226, 6.877572, 17.155338], [1.900846, 4.273704, 18.042993], [3.825603, 5.994925, 18.815766], [7.666391, 3.428568, 19.737734], [7.69772, 5.931733, 0.921151], [1.937093, 7.630832, 1.683416], [1.931528, 5.091484, 2.605521], [7.696861, 6.813785, 3.519331], [7.698837, 4.239934, 4.177875], [1.903811, 6.053915, 14.434364], [3.885064, 7.855385, 13.17292], [7.685349, 5.324428, 12.483605], [1.915486, 7.042566, 11.61895], [1.91644, 4.482537, 10.687313], [7.686002, 6.183202, 9.876491], [1.91721, 7.89073, 9.032251], [1.916902, 5.327312, 8.106195], [3.84026, 7.017769, 7.272283], [7.681443, 4.510695, 6.573453], [1.918613, 6.140618, 5.447667]]}}, {"cell": "clean Σ9(221) tilt boundary", "k_mesh": [4, 4, 2], "energy_eV": -1147066.0286513057, "stress_GPa": [[1.8334, -0.0, -0.0], [-0.0, 0.2645, -0.0], [-0.0, -0.0, -0.5815]], "total_site_moment_bohr_magnetons": 0.0, "start_made_by": "relaxation in the learned potential PET-OMat", "start_angstrom": {"symbols": ["Ir", "Ir", "Ir", "Ir", "Ir", "Ir", "Ir", "Ir", "Ir", "Ir", "Ir", "Ir", "Ir", "Ir", "Ir", "Ir", "Ir", "Ir", "Ir", "Ir", "Ir", "Ir", "Ir", "Ir", "Ir", "Ir", "Ir", "Ir", "Ir", "Ir", "Ir", "Ir", "Ir", "Ir", "Ir", "Ir", "Ir", "Ir", "Ir", "Ir", "Ir", "Ir", "Ir", "Ir", "Ir", "Ir", "Ir", "Ir", "Ir", "Ir", "Ir", "Ir", "Ir", "Ir", "Ir", "Ir", "Ir", "Ir", "Ir", "Ir", "Ir", "Ir", "Ir", "Ir", "Ir", "Ir", "Ir", "Ir", "Ir", "Ir", "Ir", "Ir", "Ir", "Ir", "Ir", "Ir", "Ir", "Ir", "Ir", "Ir", "Ir", "Ir", "Ir", "Ir", "Ir", "Ir", "Ir", "Ir", "Ir", "Ir", "Ir", "Ir", "Ir", "Ir", "Ir", "Ir"], "cell": [[8.154992, 0.0, -0.0], [-0.0, 8.154992, -0.0], [0.0, 0.0, 21.099792]], "positions": [[0.678684, 7.547526, 16.382604], [2.037849, 1.568102, 17.001145], [0.678684, 3.905621, 17.550378], [2.037849, 6.122814, 18.220064], [0.678684, 0.233562, 18.90288], [2.037849, 2.520916, 19.515899], [0.678684, 4.768518, 20.141892], [2.037849, 7.015633, 20.797578], [0.678684, 1.164961, 0.329285], [2.037849, 3.412075, 0.98497], [0.678684, 5.659678, 1.610963], [2.037849, 7.947032, 2.223982], [0.678684, 2.05778, 2.906798], [2.037849, 4.274973, 3.576485], [0.678684, 6.612492, 4.125717], [2.037849, 0.633068, 4.744258], [2.037849, 3.47003, 15.294155], [0.678684, 5.645598, 14.675613], [2.037849, 7.983117, 14.126381], [0.678684, 2.045318, 13.456694], [2.037849, 4.311058, 12.773879], [0.678684, 6.598411, 12.160859], [2.037849, 0.691023, 11.534866], [0.678684, 2.938137, 10.879181], [2.037849, 5.242457, 10.247682], [0.678684, 7.489571, 9.591996], [2.037849, 1.582182, 8.966003], [0.678684, 3.869536, 8.352984], [2.037849, 6.135276, 7.670168], [0.678684, 0.197477, 7.000481], [2.037849, 2.534996, 6.451249], [0.678684, 4.710563, 5.832708], [3.397014, 7.547526, 16.382604], [4.75618, 1.568102, 17.001145], [3.397014, 3.905621, 17.550378], [4.75618, 6.122814, 18.220064], [3.397014, 0.233562, 18.90288], [4.75618, 2.520916, 19.515899], [3.397014, 4.768518, 20.141892], [4.75618, 7.015633, 20.797578], [3.397014, 1.164961, 0.329285], [4.75618, 3.412075, 0.98497], [3.397014, 5.659678, 1.610963], [4.75618, 7.947032, 2.223982], [3.397014, 2.05778, 2.906798], [4.75618, 4.274973, 3.576485], [3.397014, 6.612492, 4.125717], [4.75618, 0.633068, 4.744258], [4.75618, 3.47003, 15.294155], [3.397014, 5.645598, 14.675613], [4.75618, 7.983117, 14.126381], [3.397014, 2.045318, 13.456694], [4.75618, 4.311058, 12.773879], [3.397014, 6.598411, 12.160859], [4.75618, 0.691023, 11.534866], [3.397014, 2.938137, 10.879181], [4.75618, 5.242457, 10.247682], [3.397014, 7.489571, 9.591996], [4.75618, 1.582182, 8.966003], [3.397014, 3.869536, 8.352984], [4.75618, 6.135276, 7.670168], [3.397014, 0.197477, 7.000481], [4.75618, 2.534996, 6.451249], [3.397014, 4.710563, 5.832708], [6.115345, 7.547526, 16.382604], [7.47451, 1.568102, 17.001145], [6.115345, 3.905621, 17.550378], [7.47451, 6.122814, 18.220064], [6.115345, 0.233562, 18.90288], [7.47451, 2.520916, 19.515899], [6.115345, 4.768518, 20.141892], [7.47451, 7.015633, 20.797578], [6.115345, 1.164961, 0.329285], [7.47451, 3.412075, 0.98497], [6.115345, 5.659678, 1.610963], [7.47451, 7.947032, 2.223982], [6.115345, 2.05778, 2.906798], [7.47451, 4.274973, 3.576485], [6.115345, 6.612492, 4.125717], [7.47451, 0.633068, 4.744258], [7.47451, 3.47003, 15.294155], [6.115345, 5.645598, 14.675613], [7.47451, 7.983117, 14.126381], [6.115345, 2.045318, 13.456694], [7.47451, 4.311058, 12.773879], [6.115345, 6.598411, 12.160859], [7.47451, 0.691023, 11.534866], [6.115345, 2.938137, 10.879181], [7.47451, 5.242457, 10.247682], [6.115345, 7.489571, 9.591996], [7.47451, 1.582182, 8.966003], [6.115345, 3.869536, 8.352984], [7.47451, 6.135276, 7.670168], [6.115345, 0.197477, 7.000481], [7.47451, 2.534996, 6.451249], [6.115345, 4.710563, 5.832708]]}, "relaxed_by_dft_angstrom": {"symbols": ["Ir", "Ir", "Ir", "Ir", "Ir", "Ir", "Ir", "Ir", "Ir", "Ir", "Ir", "Ir", "Ir", "Ir", "Ir", "Ir", "Ir", "Ir", "Ir", "Ir", "Ir", "Ir", "Ir", "Ir", "Ir", "Ir", "Ir", "Ir", "Ir", "Ir", "Ir", "Ir", "Ir", "Ir", "Ir", "Ir", "Ir", "Ir", "Ir", "Ir", "Ir", "Ir", "Ir", "Ir", "Ir", "Ir", "Ir", "Ir", "Ir", "Ir", "Ir", "Ir", "Ir", "Ir", "Ir", "Ir", "Ir", "Ir", "Ir", "Ir", "Ir", "Ir", "Ir", "Ir", "Ir", "Ir", "Ir", "Ir", "Ir", "Ir", "Ir", "Ir", "Ir", "Ir", "Ir", "Ir", "Ir", "Ir", "Ir", "Ir", "Ir", "Ir", "Ir", "Ir", "Ir", "Ir", "Ir", "Ir", "Ir", "Ir", "Ir", "Ir", "Ir", "Ir", "Ir", "Ir"], "cell": [[8.154992, 0.0, 0.0], [0.0, 8.154992, 0.0], [0.0, 0.0, 21.099792]], "positions": [[0.678684, 7.545888, 16.38492], [2.037849, 1.570684, 17.001406], [0.678684, 3.912919, 17.555837], [2.037849, 6.133328, 18.237597], [0.678684, 0.245421, 18.905398], [2.037849, 2.519576, 19.513213], [0.678684, 4.77002, 20.144828], [2.037849, 7.016906, 20.796733], [0.678684, 1.163688, 0.330129], [2.037849, 3.410573, 0.982035], [0.678684, 5.661018, 1.613649], [2.037849, 7.935173, 2.221464], [0.678684, 2.047265, 2.889265], [2.037849, 4.267675, 3.571025], [0.678684, 6.609909, 4.125457], [2.037849, 0.634706, 4.741943], [2.037849, 3.468392, 15.291839], [0.678684, 5.64818, 14.675353], [2.037849, 7.990415, 14.120921], [0.678684, 2.055832, 13.439161], [2.037849, 4.322917, 12.77136], [0.678684, 6.597072, 12.163545], [2.037849, 0.692524, 11.531931], [0.678684, 2.93941, 10.880025], [2.037849, 5.241184, 10.246837], [0.678684, 7.488069, 9.594932], [2.037849, 1.583522, 8.963317], [0.678684, 3.857677, 8.355502], [2.037849, 6.124761, 7.687701], [0.678684, 0.190179, 7.005941], [2.037849, 2.532413, 6.45151], [0.678684, 4.712202, 5.835024], [3.397014, 7.545888, 16.38492], [4.75618, 1.570684, 17.001406], [3.397014, 3.912919, 17.555837], [4.75618, 6.133328, 18.237597], [3.397014, 0.245421, 18.905398], [4.75618, 2.519576, 19.513213], [3.397014, 4.77002, 20.144828], [4.75618, 7.016906, 20.796733], [3.397014, 1.163688, 0.330129], [4.75618, 3.410573, 0.982035], [3.397014, 5.661018, 1.613649], [4.75618, 7.935173, 2.221464], [3.397014, 2.047265, 2.889265], [4.75618, 4.267675, 3.571025], [3.397014, 6.609909, 4.125457], [4.75618, 0.634706, 4.741943], [4.75618, 3.468392, 15.291839], [3.397014, 5.64818, 14.675353], [4.75618, 7.990415, 14.120921], [3.397014, 2.055832, 13.439161], [4.75618, 4.322917, 12.77136], [3.397014, 6.597072, 12.163545], [4.75618, 0.692524, 11.531931], [3.397014, 2.93941, 10.880025], [4.75618, 5.241184, 10.246837], [3.397014, 7.488069, 9.594932], [4.75618, 1.583522, 8.963317], [3.397014, 3.857677, 8.355502], [4.75618, 6.124761, 7.687701], [3.397014, 0.190179, 7.005941], [4.75618, 2.532413, 6.45151], [3.397014, 4.712202, 5.835024], [6.115345, 7.545888, 16.38492], [7.47451, 1.570684, 17.001406], [6.115345, 3.912919, 17.555837], [7.47451, 6.133328, 18.237597], [6.115345, 0.245421, 18.905398], [7.47451, 2.519576, 19.513213], [6.115345, 4.77002, 20.144828], [7.47451, 7.016906, 20.796733], [6.115345, 1.163688, 0.330129], [7.47451, 3.410573, 0.982035], [6.115345, 5.661018, 1.613649], [7.47451, 7.935173, 2.221464], [6.115345, 2.047265, 2.889265], [7.47451, 4.267675, 3.571025], [6.115345, 6.609909, 4.125457], [7.47451, 0.634706, 4.741943], [7.47451, 3.468392, 15.291839], [6.115345, 5.64818, 14.675353], [7.47451, 7.990415, 14.120921], [6.115345, 2.055832, 13.439161], [7.47451, 4.322917, 12.77136], [6.115345, 6.597072, 12.163545], [7.47451, 0.692524, 11.531931], [6.115345, 2.93941, 10.880025], [7.47451, 5.241184, 10.246837], [6.115345, 7.488069, 9.594932], [7.47451, 1.583522, 8.963317], [6.115345, 3.857677, 8.355502], [7.47451, 6.124761, 7.687701], [6.115345, 0.190179, 7.005941], [7.47451, 2.532413, 6.45151], [6.115345, 4.712202, 5.835024]]}}, {"cell": "Σ9(221) tilt boundary with one S", "site": "interstitial, with like sites only 2.72 Å apart, 8 neighbours at 2.20–2.79 Å and the next at 3.44", "energy_from_the_grain_eV": -1.622, "k_mesh": [4, 4, 2], "energy_eV": -1147970.8643725438, "stress_GPa": [[-0.3461, -0.0, -0.0], [-0.0, -2.4875, 0.2225], [-0.0, 0.2225, -4.3913]], "total_site_moment_bohr_magnetons": 0.0, "start_made_by": "relaxation in the learned potential PET-OMat", "start_angstrom": {"symbols": ["Ir", "Ir", "Ir", "Ir", "Ir", "Ir", "Ir", "Ir", "Ir", "Ir", "Ir", "Ir", "Ir", "Ir", "Ir", "Ir", "Ir", "Ir", "Ir", "Ir", "Ir", "Ir", "Ir", "Ir", "Ir", "Ir", "Ir", "Ir", "Ir", "Ir", "Ir", "Ir", "Ir", "Ir", "Ir", "Ir", "Ir", "Ir", "Ir", "Ir", "Ir", "Ir", "Ir", "Ir", "Ir", "Ir", "Ir", "Ir", "Ir", "Ir", "Ir", "Ir", "Ir", "Ir", "Ir", "Ir", "Ir", "Ir", "Ir", "Ir", "Ir", "Ir", "Ir", "Ir", "Ir", "Ir", "Ir", "Ir", "Ir", "Ir", "Ir", "Ir", "Ir", "Ir", "Ir", "Ir", "Ir", "Ir", "Ir", "Ir", "Ir", "Ir", "Ir", "Ir", "Ir", "Ir", "Ir", "Ir", "Ir", "Ir", "Ir", "Ir", "Ir", "Ir", "Ir", "Ir", "S"], "cell": [[8.154992, 0.0, 0.0], [0.0, 8.154992, 0.0], [0.0, 0.0, 21.099792]], "positions": [[0.679158, 7.559904, 16.386361], [2.037937, 1.578129, 16.993407], [0.679158, 3.932894, 17.539085], [2.038465, 6.147513, 18.224075], [0.679158, 0.259215, 18.891202], [2.039315, 2.535272, 19.490376], [0.679158, 4.788375, 20.11557], [2.035976, 7.031831, 20.771753], [0.679158, 1.18256, 0.296531], [2.033124, 3.425682, 0.948264], [0.679158, 5.671076, 1.581863], [2.038301, 7.946478, 2.186659], [0.679158, 2.070595, 2.862927], [2.03395, 4.278279, 3.529624], [0.679158, 6.625925, 4.118839], [2.02047, 0.666335, 4.727169], [2.038033, 3.463565, 15.297253], [0.679158, 5.642932, 14.707124], [2.038167, 7.985371, 14.138182], [0.679158, 2.045965, 13.461547], [2.03883, 4.320558, 12.801723], [0.679158, 6.592117, 12.199669], [2.037195, 0.678498, 11.558485], [0.679158, 2.942069, 10.930933], [2.034873, 5.234197, 10.287821], [0.679158, 7.467636, 9.619009], [2.026661, 1.578187, 9.024122], [0.679158, 3.851422, 8.394828], [2.014416, 6.09469, 7.715768], [0.679158, 0.170881, 7.018449], [2.025066, 2.500828, 6.515027], [0.679158, 4.689424, 5.829428], [3.397718, 7.560709, 16.386591], [4.756654, 1.577663, 16.997903], [3.397153, 3.929085, 17.541963], [4.756654, 6.149962, 18.229118], [3.396436, 0.259799, 18.891266], [4.756654, 2.531706, 19.496285], [3.394939, 4.778166, 20.113678], [4.756654, 7.02816, 20.767615], [3.391168, 1.179098, 0.308116], [4.756654, 3.427193, 0.95041], [3.401102, 5.668812, 1.556189], [4.756654, 7.955035, 2.156803], [3.376423, 2.060955, 2.848062], [4.756654, 4.282025, 3.534752], [3.322793, 6.571811, 4.042035], [4.756654, 0.899216, 4.702045], [4.756654, 3.4614, 15.300143], [3.396507, 5.643869, 14.709392], [4.756654, 7.982019, 14.134937], [3.396369, 2.044509, 13.461104], [4.756654, 4.308738, 12.818889], [3.397171, 6.587134, 12.195642], [4.756654, 0.680679, 11.559717], [3.393953, 2.934193, 10.920437], [4.756654, 5.222195, 10.310865], [3.392848, 7.468087, 9.642898], [4.756654, 1.578115, 9.01783], [3.385472, 3.84556, 8.413027], [4.756654, 6.047766, 7.772626], [3.350609, 0.250601, 7.079765], [4.756654, 2.569454, 6.540803], [3.348856, 4.62369, 5.815741], [6.115589, 7.560709, 16.386591], [7.47537, 1.578129, 16.993407], [6.116154, 3.929085, 17.541963], [7.474842, 6.147513, 18.224075], [6.116871, 0.259799, 18.891266], [7.473992, 2.535272, 19.490376], [6.118368, 4.778166, 20.113678], [7.477331, 7.031831, 20.771753], [6.122139, 1.179098, 0.308116], [7.480183, 3.425682, 0.948264], [6.112205, 5.668812, 1.556189], [7.475006, 7.946478, 2.186659], [6.136884, 2.060955, 2.848062], [7.479357, 4.278279, 3.529624], [6.190514, 6.571811, 4.042035], [7.492837, 0.666335, 4.727169], [7.475274, 3.463565, 15.297253], [6.1168, 5.643869, 14.709392], [7.47514, 7.985371, 14.138182], [6.116939, 2.044509, 13.461104], [7.474478, 4.320558, 12.801723], [6.116136, 6.587134, 12.195642], [7.476112, 0.678498, 11.558485], [6.119354, 2.934193, 10.920437], [7.478435, 5.234197, 10.287821], [6.120459, 7.468087, 9.642898], [7.486646, 1.578187, 9.024122], [6.127835, 3.84556, 8.413027], [7.498892, 6.09469, 7.715768], [6.162698, 0.250601, 7.079765], [7.488242, 2.500828, 6.515027], [6.164451, 4.62369, 5.815741], [4.756654, 7.021693, 5.745329]]}, "relaxed_by_dft_angstrom": {"symbols": ["Ir", "Ir", "Ir", "Ir", "Ir", "Ir", "Ir", "Ir", "Ir", "Ir", "Ir", "Ir", "Ir", "Ir", "Ir", "Ir", "Ir", "Ir", "Ir", "Ir", "Ir", "Ir", "Ir", "Ir", "Ir", "Ir", "Ir", "Ir", "Ir", "Ir", "Ir", "Ir", "Ir", "Ir", "Ir", "Ir", "Ir", "Ir", "Ir", "Ir", "Ir", "Ir", "Ir", "Ir", "Ir", "Ir", "Ir", "Ir", "Ir", "Ir", "Ir", "Ir", "Ir", "Ir", "Ir", "Ir", "Ir", "Ir", "Ir", "Ir", "Ir", "Ir", "Ir", "Ir", "Ir", "Ir", "Ir", "Ir", "Ir", "Ir", "Ir", "Ir", "Ir", "Ir", "Ir", "Ir", "Ir", "Ir", "Ir", "Ir", "Ir", "Ir", "Ir", "Ir", "Ir", "Ir", "Ir", "Ir", "Ir", "Ir", "Ir", "Ir", "Ir", "Ir", "Ir", "Ir", "S"], "cell": [[8.154992, 0.0, 0.0], [0.0, 8.154992, 0.0], [0.0, 0.0, 21.099792]], "positions": [[0.679158, 7.564516, 16.385563], [2.038073, 1.580189, 16.995895], [0.679158, 3.938791, 17.537246], [2.038101, 6.149378, 18.224196], [0.679158, 0.259993, 18.892409], [2.037732, 2.539152, 19.489948], [0.679158, 4.789692, 20.118196], [2.036743, 7.032457, 20.76947], [0.679158, 1.180521, 0.299291], [2.032684, 3.426917, 0.952857], [0.679158, 5.680532, 1.580976], [2.042947, 7.953665, 2.190622], [0.679158, 2.080642, 2.867094], [2.040299, 4.290791, 3.525544], [0.679158, 6.630498, 4.113565], [2.013736, 0.669513, 4.720908], [2.035567, 3.461862, 15.297787], [0.679158, 5.641719, 14.706813], [2.0387, 7.979142, 14.136308], [0.679158, 2.039694, 13.464535], [2.040698, 4.314357, 12.804021], [0.679158, 6.586664, 12.196865], [2.038459, 0.676619, 11.558731], [0.679158, 2.945396, 10.937038], [2.03867, 5.229365, 10.286355], [0.679158, 7.465384, 9.619704], [2.026421, 1.573333, 9.027353], [0.679158, 3.844468, 8.398805], [2.005862, 6.093194, 7.717361], [0.679158, 0.16523, 7.016649], [2.025546, 2.496787, 6.516509], [0.679158, 4.688255, 5.828378], [3.396725, 7.564809, 16.386688], [4.756654, 1.579164, 16.999668], [3.396396, 3.932244, 17.538466], [4.756654, 6.151185, 18.221737], [3.396623, 0.261298, 18.893608], [4.756654, 2.536414, 19.497297], [3.395081, 4.779206, 20.111971], [4.756654, 7.028843, 20.766467], [3.389621, 1.185768, 0.304545], [4.756654, 3.432382, 0.951081], [3.401751, 5.671376, 1.556547], [4.756654, 7.968075, 2.151877], [3.378778, 2.063986, 2.855205], [4.756654, 4.294112, 3.529401], [3.335391, 6.582369, 4.054914], [4.756654, 0.876667, 4.702713], [4.756654, 3.458222, 15.300653], [3.397378, 5.641194, 14.710749], [4.756654, 7.972775, 14.131998], [3.396432, 2.038622, 13.465871], [4.756654, 4.304433, 12.821912], [3.398152, 6.583064, 12.192216], [4.756654, 0.679591, 11.563821], [3.394217, 2.932448, 10.918093], [4.756654, 5.219426, 10.303892], [3.394218, 7.465333, 9.643699], [4.756654, 1.574248, 9.028503], [3.386499, 3.842526, 8.407613], [4.756654, 6.044157, 7.732424], [3.346321, 0.249194, 7.076717], [4.756654, 2.560632, 6.532576], [3.34234, 4.617516, 5.821851], [6.116582, 7.564809, 16.386688], [7.475235, 1.580189, 16.995895], [6.116911, 3.932244, 17.538466], [7.475206, 6.149378, 18.224196], [6.116685, 0.261298, 18.893608], [7.475576, 2.539152, 19.489948], [6.118227, 4.779206, 20.111971], [7.476564, 7.032457, 20.76947], [6.123687, 1.185768, 0.304545], [7.480623, 3.426917, 0.952857], [6.111556, 5.671376, 1.556547], [7.470361, 7.953665, 2.190622], [6.134529, 2.063986, 2.855205], [7.473008, 4.290791, 3.525544], [6.177916, 6.582369, 4.054914], [7.499572, 0.669513, 4.720908], [7.477741, 3.461862, 15.297787], [6.115929, 5.641194, 14.710749], [7.474608, 7.979142, 14.136308], [6.116875, 2.038622, 13.465871], [7.472609, 4.314357, 12.804021], [6.115155, 6.583064, 12.192216], [7.474849, 0.676619, 11.558731], [6.119091, 2.932448, 10.918093], [7.474638, 5.229365, 10.286355], [6.11909, 7.465333, 9.643699], [7.486886, 1.573333, 9.027353], [6.126808, 3.842526, 8.407613], [7.507445, 6.093194, 7.717361], [6.166986, 0.249194, 7.076717], [7.487762, 2.496787, 6.516509], [6.170968, 4.617516, 5.821851], [4.756654, 7.021317, 5.756286]]}}, {"cell": "Σ9(221) tilt boundary with one S", "site": "in place of one Ir, 1.1 Å from site 2, with like sites only 2.72 Å apart, 4 neighbours at 2.28–2.33 Å and the next at 2.98", "energy_from_the_grain_eV": -1.585, "k_mesh": [4, 4, 2], "energy_eV": -1136022.2269336653, "stress_GPa": [[1.2175, -0.031, 0.0237], [-0.031, 0.1285, 0.4453], [0.0237, 0.4453, -1.2527]], "total_site_moment_bohr_magnetons": 0.0, "start_made_by": "relaxation in the learned potential PET-OMat", "start_angstrom": {"symbols": ["Ir", "Ir", "Ir", "Ir", "Ir", "Ir", "Ir", "Ir", "Ir", "Ir", "Ir", "Ir", "Ir", "Ir", "Ir", "Ir", "Ir", "Ir", "Ir", "Ir", "Ir", "Ir", "Ir", "Ir", "Ir", "Ir", "Ir", "Ir", "Ir", "Ir", "Ir", "Ir", "Ir", "Ir", "Ir", "Ir", "Ir", "Ir", "Ir", "Ir", "Ir", "Ir", "Ir", "Ir", "Ir", "Ir", "Ir", "Ir", "Ir", "Ir", "Ir", "Ir", "Ir", "Ir", "Ir", "Ir", "Ir", "Ir", "Ir", "Ir", "Ir", "Ir", "Ir", "Ir", "Ir", "Ir", "Ir", "Ir", "Ir", "Ir", "Ir", "Ir", "Ir", "Ir", "Ir", "Ir", "Ir", "Ir", "Ir", "Ir", "Ir", "S", "Ir", "Ir", "Ir", "Ir", "Ir", "Ir", "Ir", "Ir", "Ir", "Ir", "Ir", "Ir", "Ir", "Ir"], "cell": [[8.154992, 0.0, 0.0], [0.0, 8.154992, 0.0], [0.0, 0.0, 21.099792]], "positions": [[0.673595, 7.487932, 16.392129], [2.029769, 1.539831, 16.973853], [0.671942, 3.862, 17.566536], [2.036842, 6.084373, 18.23438], [0.67512, 0.21141, 18.896661], [2.035746, 2.472356, 19.517411], [0.680308, 4.729372, 20.149333], [2.037345, 6.983354, 20.793296], [0.679471, 1.12894, 0.331839], [2.038311, 3.375777, 0.988452], [0.68053, 5.62759, 1.614886], [2.040836, 7.907405, 2.221938], [0.681472, 2.020703, 2.892529], [2.043729, 4.238215, 3.585354], [0.68187, 6.596679, 4.113141], [2.043294, 0.616425, 4.751851], [2.023952, 3.51083, 15.301714], [0.715243, 5.700973, 14.621247], [2.037925, 8.051987, 14.145047], [0.683752, 2.119046, 13.44216], [2.054003, 4.343017, 12.763977], [0.677838, 6.658056, 12.176759], [2.04362, 0.737962, 11.534043], [0.686467, 2.989713, 10.871234], [2.050339, 5.291927, 10.255522], [0.686043, 7.535375, 9.595767], [2.047802, 1.644363, 8.986358], [0.689128, 3.901109, 8.35267], [2.046385, 6.164826, 7.692282], [0.691792, 0.233425, 7.019949], [2.048055, 2.558051, 6.444472], [0.687855, 4.742937, 5.842157], [3.391563, 7.515323, 16.403032], [4.765063, 1.510224, 16.982559], [3.388005, 3.842423, 17.59115], [4.747526, 6.086494, 18.257282], [3.398867, 0.21414, 18.90674], [4.755212, 2.470499, 19.51819], [3.397586, 4.728813, 20.154013], [4.758759, 6.983155, 20.796788], [3.396002, 1.127881, 0.335453], [4.758208, 3.376252, 0.987668], [3.398227, 5.628377, 1.614895], [4.759587, 7.909589, 2.219952], [3.399957, 2.021554, 2.893436], [4.761741, 4.236047, 3.586616], [3.401835, 6.597167, 4.113705], [4.763925, 0.615133, 4.75265], [4.723921, 3.4541, 15.313253], [3.393769, 5.699452, 14.639692], [4.743811, 8.108167, 14.141829], [3.396464, 2.114516, 13.433837], [4.797115, 4.380691, 12.746519], [3.425615, 6.656894, 12.163973], [4.76732, 0.749167, 11.536619], [3.414975, 2.991717, 10.876434], [4.772953, 5.294409, 10.253946], [3.407392, 7.536214, 9.598362], [4.766274, 1.632452, 8.958165], [3.409627, 3.901184, 8.35271], [4.76425, 6.162519, 7.68897], [3.403042, 0.233834, 7.021787], [4.765898, 2.561409, 6.434434], [3.404609, 4.743757, 5.842741], [6.108754, 7.417072, 16.334755], [7.4667, 1.520511, 16.942378], [6.119485, 3.8269, 17.603946], [7.477594, 6.087387, 18.244064], [6.123524, 0.206175, 18.890949], [7.478398, 2.471306, 19.50839], [6.116187, 4.729263, 20.151572], [7.476882, 6.981025, 20.796697], [6.118311, 1.123457, 0.320537], [7.476128, 3.376539, 0.985364], [6.117544, 5.628271, 1.615142], [7.477472, 7.908689, 2.221506], [6.11875, 2.018387, 2.886376], [7.480535, 4.235677, 3.585155], [6.119167, 6.595908, 4.113459], [7.47787, 0.614671, 4.753275], [7.453995, 3.562745, 15.288972], [5.717162, 5.516466, 15.014962], [7.504574, 8.085581, 14.155092], [6.128771, 2.131866, 13.435332], [7.502711, 4.382823, 12.749041], [6.135889, 6.662628, 12.193319], [7.483109, 0.746732, 11.539177], [6.127578, 2.990259, 10.881093], [7.482457, 5.297549, 10.249023], [6.124747, 7.540005, 9.595376], [7.485571, 1.633125, 8.960895], [6.12712, 3.899119, 8.355066], [7.48452, 6.163713, 7.685912], [6.124532, 0.23555, 7.037876], [7.484501, 2.560557, 6.435111], [6.123931, 4.743089, 5.841982]]}, "relaxed_by_dft_angstrom": {"symbols": ["Ir", "Ir", "Ir", "Ir", "Ir", "Ir", "Ir", "Ir", "Ir", "Ir", "Ir", "Ir", "Ir", "Ir", "Ir", "Ir", "Ir", "Ir", "Ir", "Ir", "Ir", "Ir", "Ir", "Ir", "Ir", "Ir", "Ir", "Ir", "Ir", "Ir", "Ir", "Ir", "Ir", "Ir", "Ir", "Ir", "Ir", "Ir", "Ir", "Ir", "Ir", "Ir", "Ir", "Ir", "Ir", "Ir", "Ir", "Ir", "Ir", "Ir", "Ir", "Ir", "Ir", "Ir", "Ir", "Ir", "Ir", "Ir", "Ir", "Ir", "Ir", "Ir", "Ir", "Ir", "Ir", "Ir", "Ir", "Ir", "Ir", "Ir", "Ir", "Ir", "Ir", "Ir", "Ir", "Ir", "Ir", "Ir", "Ir", "Ir", "Ir", "S", "Ir", "Ir", "Ir", "Ir", "Ir", "Ir", "Ir", "Ir", "Ir", "Ir", "Ir", "Ir", "Ir", "Ir"], "cell": [[8.154992, 0.0, 0.0], [0.0, 8.154992, 0.0], [0.0, 0.0, 21.099792]], "positions": [[0.673638, 7.54305, 16.374441], [2.036589, 1.570076, 16.99883], [0.705631, 3.875355, 17.58729], [2.037753, 6.122877, 18.22361], [0.672944, 0.23785, 18.897765], [2.03739, 2.50453, 19.534471], [0.678777, 4.766478, 20.153082], [2.038307, 7.012348, 20.796702], [0.680035, 1.153451, 0.336472], [2.038606, 3.402558, 0.986955], [0.679641, 5.654194, 1.617849], [2.038485, 7.932154, 2.219359], [0.67955, 2.04409, 2.89325], [2.038934, 4.264628, 3.572202], [0.67836, 6.614031, 4.121966], [2.039168, 0.635359, 4.740901], [2.038272, 3.500875, 15.278735], [0.740047, 5.703374, 14.604895], [2.040719, 8.019436, 14.11757], [0.671496, 2.088196, 13.428001], [2.041474, 4.312383, 12.744549], [0.663207, 6.619618, 12.144218], [2.039489, 0.704316, 11.52189], [0.677741, 2.961979, 10.864756], [2.040368, 5.26476, 10.235437], [0.677655, 7.510497, 9.582436], [2.039471, 1.617364, 8.974753], [0.680404, 3.883361, 8.34385], [2.039706, 6.145923, 7.677142], [0.685234, 0.212237, 6.99931], [2.039591, 2.547017, 6.44703], [0.680753, 4.728519, 5.830117], [3.40462, 7.54309, 16.375798], [4.75657, 1.544287, 16.98079], [3.3669, 3.873659, 17.588934], [4.727563, 6.141036, 18.274254], [3.40142, 0.237852, 18.898254], [4.756495, 2.514358, 19.51325], [3.397803, 4.766197, 20.153285], [4.753282, 7.016675, 20.805699], [3.396795, 1.153802, 0.336195], [4.755785, 3.403832, 0.980056], [3.397427, 5.654425, 1.617642], [4.757397, 7.93302, 2.224679], [3.397811, 2.044081, 2.893362], [4.757725, 4.263315, 3.570355], [3.3993, 6.614076, 4.121447], [4.760136, 0.634883, 4.744667], [4.702445, 3.456944, 15.274611], [3.353005, 5.701693, 14.608237], [4.751166, 8.015879, 14.109719], [3.404795, 2.086789, 13.422047], [4.771164, 4.36194, 12.748051], [3.418074, 6.618758, 12.145014], [4.758255, 0.71883, 11.526815], [3.402101, 2.961643, 10.86368], [4.766852, 5.268576, 10.240234], [3.401904, 7.510875, 9.583295], [4.758664, 1.60698, 8.948832], [3.399215, 3.883061, 8.343336], [4.75683, 6.146988, 7.674453], [3.39384, 0.212532, 6.999927], [4.758675, 2.551694, 6.440901], [3.39809, 4.728846, 5.830023], [6.118958, 7.465501, 16.326236], [7.474224, 1.550033, 16.976115], [6.113263, 3.913637, 17.560071], [7.503304, 6.140028, 18.274224], [6.116877, 0.241359, 18.894606], [7.473891, 2.515748, 19.510336], [6.115536, 4.766429, 20.156073], [7.478484, 7.016433, 20.805863], [6.11627, 1.151456, 0.316183], [7.476184, 3.403689, 0.979571], [6.116134, 5.655117, 1.611088], [7.474555, 7.932693, 2.22479], [6.116312, 2.044723, 2.883281], [7.474992, 4.263209, 3.570022], [6.116289, 6.610051, 4.121297], [7.472915, 0.634756, 4.744609], [7.520137, 3.486603, 15.271491], [6.085527, 5.225621, 15.685445], [7.484936, 8.012047, 14.109706], [6.118551, 2.097903, 13.412801], [7.465137, 4.364215, 12.749252], [6.117878, 6.624579, 12.196441], [7.477083, 0.718661, 11.527031], [6.118322, 2.962979, 10.873092], [7.468155, 5.269064, 10.240073], [6.117513, 7.520345, 9.582228], [7.476231, 1.607049, 8.948894], [6.117347, 3.884373, 8.350725], [7.477742, 6.147118, 7.673206], [6.117031, 0.216081, 7.022922], [7.475677, 2.551395, 6.441254], [6.116949, 4.726158, 5.831536]]}}, {"cell": "Σ9(221) tilt boundary with one S", "site": "interstitial, with like sites only 2.72 Å apart, 5 neighbours at 2.16–2.21 Å and the next at 3.07", "energy_from_the_grain_eV": -1.38, "k_mesh": [4, 4, 2], "energy_eV": -1147970.5803946287, "stress_GPa": [[-1.0503, -0.0, -0.0], [-0.0, -3.2421, -0.1434], [-0.0, -0.1434, -4.993]], "total_site_moment_bohr_magnetons": 0.0, "start_made_by": "relaxation in the learned potential PET-OMat", "start_angstrom": {"symbols": ["Ir", "Ir", "Ir", "Ir", "Ir", "Ir", "Ir", "Ir", "Ir", "Ir", "Ir", "Ir", "Ir", "Ir", "Ir", "Ir", "Ir", "Ir", "Ir", "Ir", "Ir", "Ir", "Ir", "Ir", "Ir", "Ir", "Ir", "Ir", "Ir", "Ir", "Ir", "Ir", "Ir", "Ir", "Ir", "Ir", "Ir", "Ir", "Ir", "Ir", "Ir", "Ir", "Ir", "Ir", "Ir", "Ir", "Ir", "Ir", "Ir", "Ir", "Ir", "Ir", "Ir", "Ir", "Ir", "Ir", "Ir", "Ir", "Ir", "Ir", "Ir", "Ir", "Ir", "Ir", "Ir", "Ir", "Ir", "Ir", "Ir", "Ir", "Ir", "Ir", "Ir", "Ir", "Ir", "Ir", "Ir", "Ir", "Ir", "Ir", "Ir", "Ir", "Ir", "Ir", "Ir", "Ir", "Ir", "Ir", "Ir", "Ir", "Ir", "Ir", "Ir", "Ir", "Ir", "Ir", "S"], "cell": [[8.154992, 0.0, 0.0], [0.0, 8.154992, 0.0], [0.0, 0.0, 21.099792]], "positions": [[0.668721, 7.579793, 16.361399], [1.967826, 1.610184, 17.079458], [0.648228, 3.91478, 17.563709], [1.92605, 6.169809, 18.333068], [0.671351, 0.250006, 18.951796], [2.018766, 2.513756, 19.577731], [0.675007, 4.769691, 20.185586], [2.04357, 7.024302, 20.84623], [0.670412, 1.152387, 0.376648], [2.033034, 3.409372, 1.013357], [0.679488, 5.657983, 1.645883], [2.03749, 7.932393, 2.256051], [0.678622, 2.044575, 2.911866], [2.039088, 4.258028, 3.587654], [0.680233, 6.602488, 4.153768], [2.038578, 0.627723, 4.744268], [2.017702, 3.39825, 15.260854], [0.664346, 5.633466, 14.639498], [1.983164, 7.956905, 14.002653], [0.678768, 2.038565, 13.408181], [2.032199, 4.291996, 12.722434], [0.676057, 6.563354, 12.114129], [2.035953, 0.670048, 11.481734], [0.676379, 2.915866, 10.846084], [2.036062, 5.215612, 10.210773], [0.677053, 7.463703, 9.563857], [2.035855, 1.561629, 8.931168], [0.680093, 3.82883, 8.331059], [2.037001, 6.100158, 7.668711], [0.679373, 0.162545, 6.987917], [2.038753, 2.517388, 6.431541], [0.677578, 4.687111, 5.830791], [3.397488, 7.879018, 16.15294], [4.827151, 1.610184, 17.079458], [3.397488, 3.727971, 17.649251], [4.868927, 6.169809, 18.333068], [3.397488, 0.258603, 18.92458], [4.776211, 2.513756, 19.577731], [3.397488, 4.767618, 20.210348], [4.751406, 7.024302, 20.84623], [3.397488, 1.1523, 0.3571], [4.761942, 3.409372, 1.013357], [3.397488, 5.661819, 1.642317], [4.757486, 7.932393, 2.256051], [3.397488, 2.042783, 2.895861], [4.755888, 4.258028, 3.587654], [3.397488, 6.602606, 4.154353], [4.756398, 0.627723, 4.744268], [4.777275, 3.39825, 15.260854], [3.397488, 5.638636, 14.547752], [4.811812, 7.956905, 14.002653], [3.397488, 2.032512, 13.405129], [4.762777, 4.291996, 12.722434], [3.397488, 6.581692, 12.085333], [4.759023, 0.670048, 11.481734], [3.397488, 2.913033, 10.851365], [4.758915, 5.215612, 10.210773], [3.397488, 7.474811, 9.540994], [4.759122, 1.561629, 8.931168], [3.397488, 3.830131, 8.336683], [4.757976, 6.100158, 7.668711], [3.397488, 0.16386, 6.983302], [4.756224, 2.517388, 6.431541], [3.397488, 4.689275, 5.833746], [6.126255, 7.579793, 16.361399], [7.474984, 1.596497, 17.048681], [6.146749, 3.91478, 17.563709], [7.474984, 6.152037, 18.233607], [6.123625, 0.250006, 18.951796], [7.474984, 2.514005, 19.565493], [6.11997, 4.769691, 20.185586], [7.474984, 7.014269, 20.843306], [6.124564, 1.152387, 0.376648], [7.474984, 3.415742, 1.004215], [6.115488, 5.657983, 1.645883], [7.474984, 7.92169, 2.254979], [6.116355, 2.044575, 2.911866], [7.474984, 4.259022, 3.582583], [6.114743, 6.602488, 4.153768], [7.474984, 0.62423, 4.745796], [7.474984, 3.443112, 15.27285], [6.13063, 5.633466, 14.639498], [7.474984, 7.948045, 14.066135], [6.116208, 2.038565, 13.408181], [7.474984, 4.29412, 12.731573], [6.118919, 6.563354, 12.114129], [7.474984, 0.676677, 11.501827], [6.118598, 2.915866, 10.846084], [7.474984, 5.209728, 10.204239], [6.117924, 7.463703, 9.563857], [7.474984, 1.554778, 8.934643], [6.114884, 3.82883, 8.331059], [7.474984, 6.101657, 7.668184], [6.115603, 0.162545, 6.987917], [7.474984, 2.51314, 6.435618], [6.117399, 4.687111, 5.830791], [3.397488, 5.732018, 16.724061]]}, "relaxed_by_dft_angstrom": {"symbols": ["Ir", "Ir", "Ir", "Ir", "Ir", "Ir", "Ir", "Ir", "Ir", "Ir", "Ir", "Ir", "Ir", "Ir", "Ir", "Ir", "Ir", "Ir", "Ir", "Ir", "Ir", "Ir", "Ir", "Ir", "Ir", "Ir", "Ir", "Ir", "Ir", "Ir", "Ir", "Ir", "Ir", "Ir", "Ir", "Ir", "Ir", "Ir", "Ir", "Ir", "Ir", "Ir", "Ir", "Ir", "Ir", "Ir", "Ir", "Ir", "Ir", "Ir", "Ir", "Ir", "Ir", "Ir", "Ir", "Ir", "Ir", "Ir", "Ir", "Ir", "Ir", "Ir", "Ir", "Ir", "Ir", "Ir", "Ir", "Ir", "Ir", "Ir", "Ir", "Ir", "Ir", "Ir", "Ir", "Ir", "Ir", "Ir", "Ir", "Ir", "Ir", "Ir", "Ir", "Ir", "Ir", "Ir", "Ir", "Ir", "Ir", "Ir", "Ir", "Ir", "Ir", "Ir", "Ir", "Ir", "S"], "cell": [[8.154992, 0.0, 0.0], [0.0, 8.154992, 0.0], [0.0, 0.0, 21.099792]], "positions": [[0.660487, 7.58335, 16.35957], [1.968366, 1.606168, 17.074918], [0.645654, 3.899849, 17.576093], [1.932336, 6.15929, 18.314649], [0.67487, 0.24046, 18.942262], [2.021289, 2.513305, 19.583048], [0.675981, 4.773519, 20.180067], [2.042995, 7.022739, 20.847396], [0.673638, 1.147221, 0.376249], [2.033052, 3.40509, 1.012547], [0.677174, 5.655626, 1.645256], [2.036741, 7.934018, 2.260846], [0.675095, 2.044964, 2.917325], [2.0398, 4.261864, 3.585461], [0.680346, 6.600901, 4.151684], [2.038461, 0.627291, 4.746261], [2.008198, 3.407188, 15.260306], [0.660976, 5.642496, 14.623086], [1.988746, 7.952909, 14.006549], [0.686022, 2.039875, 13.414283], [2.032172, 4.284778, 12.722025], [0.678182, 6.565335, 12.10946], [2.035918, 0.674543, 11.486488], [0.676755, 2.916906, 10.842849], [2.038653, 5.220438, 10.210624], [0.678046, 7.467227, 9.563375], [2.036014, 1.562545, 8.932638], [0.681126, 3.834277, 8.33186], [2.035886, 6.103486, 7.66474], [0.678751, 0.164163, 6.984055], [2.03954, 2.519148, 6.43226], [0.677991, 4.68698, 5.830979], [3.397488, 7.864366, 16.163074], [4.826611, 1.606168, 17.074918], [3.397488, 3.730984, 17.641087], [4.86264, 6.15929, 18.314649], [3.397488, 0.262698, 18.933488], [4.773687, 2.513305, 19.583048], [3.397488, 4.762967, 20.223579], [4.751981, 7.022739, 20.847396], [3.397488, 1.149382, 0.359183], [4.761924, 3.40509, 1.012547], [3.397488, 5.661041, 1.640216], [4.758235, 7.934018, 2.260846], [3.397488, 2.047642, 2.90196], [4.755176, 4.261864, 3.585461], [3.397488, 6.601154, 4.154527], [4.756515, 0.627291, 4.746261], [4.786778, 3.407188, 15.260306], [3.397488, 5.633013, 14.569301], [4.80623, 7.952909, 14.006549], [3.397488, 2.038314, 13.419126], [4.762805, 4.284778, 12.722025], [3.397488, 6.587639, 12.090856], [4.759058, 0.674543, 11.486488], [3.397488, 2.911204, 10.849563], [4.756324, 5.220438, 10.210624], [3.397488, 7.480083, 9.542706], [4.758962, 1.562545, 8.932638], [3.397488, 3.835337, 8.338002], [4.75909, 6.103486, 7.66474], [3.397488, 0.164553, 6.983199], [4.755437, 2.519148, 6.43226], [3.397488, 4.688972, 5.834119], [6.13449, 7.58335, 16.35957], [7.474984, 1.598847, 17.043246], [6.149322, 3.899849, 17.576093], [7.474984, 6.140156, 18.231794], [6.120106, 0.24046, 18.942262], [7.474984, 2.502637, 19.571022], [6.118995, 4.773519, 20.180067], [7.474984, 7.014767, 20.83715], [6.121338, 1.147221, 0.376249], [7.474984, 3.413873, 1.003903], [6.117802, 5.655626, 1.645256], [7.474984, 7.923372, 2.253487], [6.119881, 2.044964, 2.917325], [7.474984, 4.261804, 3.582509], [6.11463, 6.600901, 4.151684], [7.474984, 0.623621, 4.745228], [7.474984, 3.459639, 15.27402], [6.134, 5.642496, 14.623086], [7.474984, 7.950692, 14.056838], [6.108955, 2.039875, 13.414283], [7.474984, 4.293458, 12.727055], [6.116794, 6.565335, 12.10946], [7.474984, 0.681194, 11.50606], [6.118221, 2.916906, 10.842849], [7.474984, 5.213643, 10.203596], [6.11693, 7.467227, 9.563375], [7.474984, 1.557745, 8.93512], [6.11385, 3.834277, 8.33186], [7.474984, 6.105154, 7.667093], [6.116225, 0.164163, 6.984055], [7.474984, 2.513546, 6.43884], [6.116985, 4.68698, 5.830979], [3.397488, 5.723434, 16.72919]]}}, {"cell": "clean Σ5(100) twist boundary", "k_mesh": [4, 4, 2], "energy_eV": -1194859.4701847893, "stress_GPa": [[1.1588, 0.0, -0.0], [0.0, 1.1588, -0.0], [-0.0, -0.0, -0.0754]], "total_site_moment_bohr_magnetons": 0.0, "start_made_by": "relaxation in the learned potential PET-OMat", "start_angstrom": {"symbols": ["Ir", "Ir", "Ir", "Ir", "Ir", "Ir", "Ir", "Ir", "Ir", "Ir", "Ir", "Ir", "Ir", "Ir", "Ir", "Ir", "Ir", "Ir", "Ir", "Ir", "Ir", "Ir", "Ir", "Ir", "Ir", "Ir", "Ir", "Ir", "Ir", "Ir", "Ir", "Ir", "Ir", "Ir", "Ir", "Ir", "Ir", "Ir", "Ir", "Ir", "Ir", "Ir", "Ir", "Ir", "Ir", "Ir", "Ir", "Ir", "Ir", "Ir", "Ir", "Ir", "Ir", "Ir", "Ir", "Ir", "Ir", "Ir", "Ir", "Ir", "Ir", "Ir", "Ir", "Ir", "Ir", "Ir", "Ir", "Ir", "Ir", "Ir", "Ir", "Ir", "Ir", "Ir", "Ir", "Ir", "Ir", "Ir", "Ir", "Ir", "Ir", "Ir", "Ir", "Ir", "Ir", "Ir", "Ir", "Ir", "Ir", "Ir", "Ir", "Ir", "Ir", "Ir", "Ir", "Ir", "Ir", "Ir", "Ir", "Ir"], "cell": [[8.154992, -2.718331, 0.0], [2.718331, 8.154992, 0.0], [0.0, 0.0, 19.742347]], "positions": [[7.869283, 2.595822, 15.988412], [2.447901, 2.577723, 15.988412], [2.449311, 5.312743, 15.67118], [10.605713, 5.329432, 15.988412], [7.902661, -0.125328, 15.988412], [9.24627, 3.935602, 17.812352], [3.807344, 3.971553, 17.812352], [6.508831, 1.234114, 17.812352], [1.090146, 1.235247, 17.849702], [9.263113, 1.236379, 17.812352], [10.581943, 5.308382, 0.010557], [7.881611, -0.101558, 0.010557], [7.890333, 2.572052, 0.010557], [2.471671, 2.598773, 0.010557], [2.449311, 5.312743, 0.010557], [1.090146, 1.235247, 1.913758], [9.263113, 1.236379, 1.951109], [9.24627, 3.935602, 1.951109], [3.807344, 3.971553, 1.951109], [6.508831, 1.234114, 1.951109], [2.447901, 2.577723, 3.775049], [2.449311, 5.312743, 4.09228], [5.169051, 2.611102, 3.775049], [7.902661, -0.125328, 3.775049], [7.869283, 2.595822, 3.775049], [8.715669, 2.313693, 13.646222], [2.73003, 3.424109, 13.646222], [10.323584, 4.483046, 13.646222], [7.056275, 0.1568, 13.646222], [1.090146, 1.235247, 13.963454], [2.449311, 5.312743, 11.784931], [4.635667, 3.695446, 11.822282], [6.784939, 2.062438, 11.822282], [8.987006, 0.408056, 11.822282], [8.417947, 4.211709, 11.822282], [7.087378, 0.163186, 9.88173], [1.090146, 1.235247, 9.88173], [8.684567, 2.307308, 9.88173], [2.736415, 3.393007, 9.88173], [10.317198, 4.514148, 9.88173], [8.987006, 0.408056, 7.941179], [2.981285, 1.493379, 7.941179], [2.449311, 5.312743, 7.978529], [4.635667, 3.695446, 7.941179], [6.784939, 2.062438, 7.941179], [2.73003, 3.424109, 6.117239], [10.323584, 4.483046, 6.117239], [7.056275, 0.1568, 6.117239], [1.090146, 1.235247, 5.800007], [8.715669, 2.313693, 6.117239], [2.432621, -0.122508, 15.988412], [7.884562, 5.296053, 15.988412], [5.167641, -0.123918, 15.67118], [5.169051, 2.611102, 15.988412], [5.184331, 5.311333, 15.988412], [3.809609, 1.217271, 17.812352], [6.525674, -1.465108, 17.812352], [3.7905, 6.670776, 17.812352], [6.526807, 3.953578, 17.849702], [6.544783, 6.673041, 17.812352], [5.145281, 2.590051, 0.010557], [5.163281, 5.335103, 0.010557], [2.453672, -0.146278, 0.010557], [7.908332, 5.317104, 0.010557], [5.167641, -0.123918, 0.010557], [6.526807, 3.953578, 1.913758], [6.544783, 6.673041, 1.951109], [3.809609, 1.217271, 1.951109], [6.525674, -1.465108, 1.951109], [3.7905, 6.670776, 1.951109], [7.884562, 5.296053, 3.775049], [5.167641, -0.123918, 4.09228], [10.605713, 5.329432, 3.775049], [5.184331, 5.311333, 3.775049], [2.432621, -0.122508, 3.775049], [3.279008, -0.404637, 13.646222], [8.166691, 6.14244, 13.646222], [4.886923, 1.764716, 13.646222], [4.337945, 5.593462, 13.646222], [6.526807, 3.953578, 13.963454], [5.167641, -0.123918, 11.784931], [7.353997, -1.741215, 11.822282], [4.066608, 7.499099, 11.822282], [6.268675, 5.844717, 11.822282], [2.981285, 1.493379, 11.822282], [4.369047, 5.599847, 9.88173], [6.526807, 3.953578, 9.88173], [3.247905, -0.411023, 9.88173], [8.173077, 6.111337, 9.88173], [4.880537, 1.795818, 9.88173], [6.268675, 5.844717, 7.941179], [8.417947, 4.211709, 7.941179], [5.167641, -0.123918, 7.978529], [7.353997, -1.741215, 7.941179], [4.066608, 7.499099, 7.941179], [8.166691, 6.14244, 6.117239], [4.886923, 1.764716, 6.117239], [4.337945, 5.593462, 6.117239], [6.526807, 3.953578, 5.800007], [3.279008, -0.404637, 6.117239]]}, "relaxed_by_dft_angstrom": {"symbols": ["Ir", "Ir", "Ir", "Ir", "Ir", "Ir", "Ir", "Ir", "Ir", "Ir", "Ir", "Ir", "Ir", "Ir", "Ir", "Ir", "Ir", "Ir", "Ir", "Ir", "Ir", "Ir", "Ir", "Ir", "Ir", "Ir", "Ir", "Ir", "Ir", "Ir", "Ir", "Ir", "Ir", "Ir", "Ir", "Ir", "Ir", "Ir", "Ir", "Ir", "Ir", "Ir", "Ir", "Ir", "Ir", "Ir", "Ir", "Ir", "Ir", "Ir", "Ir", "Ir", "Ir", "Ir", "Ir", "Ir", "Ir", "Ir", "Ir", "Ir", "Ir", "Ir", "Ir", "Ir", "Ir", "Ir", "Ir", "Ir", "Ir", "Ir", "Ir", "Ir", "Ir", "Ir", "Ir", "Ir", "Ir", "Ir", "Ir", "Ir", "Ir", "Ir", "Ir", "Ir", "Ir", "Ir", "Ir", "Ir", "Ir", "Ir", "Ir", "Ir", "Ir", "Ir", "Ir", "Ir", "Ir", "Ir", "Ir", "Ir"], "cell": [[8.154992, -2.718331, 0.0], [2.718331, 8.154992, 0.0], [0.0, 0.0, 19.742347]], "positions": [[7.865153, 2.603709, 15.983726], [2.440014, 2.573593, 15.983726], [2.449311, 5.312743, 15.682297], [10.6136, 5.333562, 15.983726], [7.906791, -0.133215, 15.983726], [9.245065, 3.939714, 17.816156], [3.808549, 3.967441, 17.816156], [6.512943, 1.235319, 17.816156], [1.090145, 1.235247, 17.852716], [9.259001, 1.235174, 17.816156], [10.582597, 5.306765, 0.010557], [7.879994, -0.102212, 0.010557], [7.89195, 2.572706, 0.010557], [2.471017, 2.60039, 0.010557], [2.449311, 5.312743, 0.010557], [1.090145, 1.235247, 1.910745], [9.259001, 1.235174, 1.947305], [9.245065, 3.939714, 1.947305], [3.808549, 3.967441, 1.947305], [6.512943, 1.235319, 1.947305], [2.440014, 2.573593, 3.779735], [2.449311, 5.312743, 4.081163], [5.176938, 2.615231, 3.779735], [7.906791, -0.133215, 3.779735], [7.865153, 2.603709, 3.779735], [8.723705, 2.317525, 13.650908], [2.726198, 3.432145, 13.650908], [10.327416, 4.47501, 13.650908], [7.04824, 0.152968, 13.650908], [1.090145, 1.235247, 13.952337], [2.449311, 5.312743, 11.781919], [4.632236, 3.692879, 11.818478], [6.787506, 2.059006, 11.818478], [8.984439, 0.411487, 11.818478], [8.421378, 4.214276, 11.818478], [7.088279, 0.161693, 9.88173], [1.090145, 1.235247, 9.88173], [8.683665, 2.308801, 9.88173], [2.734922, 3.392105, 9.88173], [10.318692, 4.51505, 9.88173], [8.984439, 0.411487, 7.944983], [2.984717, 1.495946, 7.944983], [2.449311, 5.312743, 7.981542], [4.632236, 3.692879, 7.944983], [6.787506, 2.059006, 7.944983], [2.726198, 3.432145, 6.112553], [10.327416, 4.47501, 6.112553], [7.04824, 0.152968, 6.112553], [1.090145, 1.235247, 5.811124], [8.723705, 2.317525, 6.112553], [2.428492, -0.114621, 15.983726], [7.876675, 5.291924, 15.983726], [5.167641, -0.123918, 15.682297], [5.176938, 2.615231, 15.983726], [5.188461, 5.303446, 15.983726], [3.808404, 1.221383, 17.816156], [6.526879, -1.46922, 17.816156], [3.794613, 6.671981, 17.816156], [6.526807, 3.953578, 17.852716], [6.540671, 6.671836, 17.816156], [5.145935, 2.588434, 0.010557], [5.161664, 5.334449, 0.010557], [2.455289, -0.145625, 0.010557], [7.907679, 5.318721, 0.010557], [5.167641, -0.123918, 0.010557], [6.526807, 3.953578, 1.910745], [6.540671, 6.671836, 1.947305], [3.808404, 1.221383, 1.947305], [6.526879, -1.46922, 1.947305], [3.794613, 6.671981, 1.947305], [7.876675, 5.291924, 3.779735], [5.167641, -0.123918, 4.081163], [10.6136, 5.333562, 3.779735], [5.188461, 5.303446, 3.779735], [2.428492, -0.114621, 3.779735], [3.287043, -0.400805, 13.650908], [8.162859, 6.150475, 13.650908], [4.890755, 1.75668, 13.650908], [4.329909, 5.58963, 13.650908], [6.526807, 3.953578, 13.952337], [5.167641, -0.123918, 11.781919], [7.350566, -1.743783, 11.818478], [4.069175, 7.495668, 11.818478], [6.266108, 5.848149, 11.818478], [2.984717, 1.495946, 11.818478], [4.369949, 5.598354, 9.88173], [6.526807, 3.953578, 9.88173], [3.247004, -0.40953, 9.88173], [8.171584, 6.110436, 9.88173], [4.88203, 1.796719, 9.88173], [6.266108, 5.848149, 7.944983], [8.421378, 4.214276, 7.944983], [5.167641, -0.123918, 7.981542], [7.350566, -1.743783, 7.944983], [4.069175, 7.495668, 7.944983], [8.162859, 6.150475, 6.112553], [4.890755, 1.75668, 6.112553], [4.329909, 5.58963, 6.112553], [6.526807, 3.953578, 5.811124], [3.287043, -0.400805, 6.112553]]}}, {"cell": "Σ5(100) twist boundary with one S", "site": "in place of one Ir, 0.8 Å from site 1, with like sites only 2.50 Å apart, 4 neighbours at 2.22–2.39 Å and the next at 2.77", "energy_from_the_grain_eV": -1.812, "k_mesh": [4, 4, 2], "energy_eV": -1183815.8979172045, "stress_GPa": [[0.3298, -0.0767, -0.5215], [-0.0767, 1.0865, 0.3603], [-0.5215, 0.3603, -0.3658]], "total_site_moment_bohr_magnetons": 0.0, "start_made_by": "relaxation in the learned potential PET-OMat", "start_angstrom": {"symbols": ["Ir", "Ir", "Ir", "Ir", "Ir", "Ir", "Ir", "Ir", "Ir", "Ir", "Ir", "Ir", "Ir", "Ir", "Ir", "Ir", "Ir", "Ir", "Ir", "Ir", "Ir", "Ir", "Ir", "Ir", "Ir", "Ir", "Ir", "Ir", "Ir", "Ir", "Ir", "Ir", "Ir", "Ir", "Ir", "Ir", "Ir", "Ir", "Ir", "Ir", "Ir", "Ir", "Ir", "Ir", "Ir", "Ir", "Ir", "S", "Ir", "Ir", "Ir", "Ir", "Ir", "Ir", "Ir", "Ir", "Ir", "Ir", "Ir", "Ir", "Ir", "Ir", "Ir", "Ir", "Ir", "Ir", "Ir", "Ir", "Ir", "Ir", "Ir", "Ir", "Ir", "Ir", "Ir", "Ir", "Ir", "Ir", "Ir", "Ir", "Ir", "Ir", "Ir", "Ir", "Ir", "Ir", "Ir", "Ir", "Ir", "Ir", "Ir", "Ir", "Ir", "Ir", "Ir", "Ir", "Ir", "Ir", "Ir", "Ir"], "cell": [[8.154992, -2.718331, 0.0], [2.718331, 8.154992, 0.0], [0.0, 0.0, 19.742347]], "positions": [[7.865691, 2.615696, 15.991507], [2.437456, 2.582151, 15.991646], [2.451929, 5.320182, 15.687086], [10.610577, 5.344586, 15.988998], [7.907534, -0.122558, 15.991149], [9.242524, 3.95332, 17.824216], [3.806585, 3.971992, 17.822039], [6.511932, 1.247373, 17.822612], [1.085291, 1.245852, 17.859415], [9.254521, 1.248335, 17.81951], [10.581032, 5.322168, 0.022673], [7.876008, -0.087696, 0.025837], [7.891996, 2.584547, 0.021244], [2.460109, 2.615249, 0.013432], [2.443273, 5.324172, 0.016545], [1.071444, 1.260097, 1.929139], [9.252506, 1.248914, 1.95764], [9.248336, 3.956846, 1.950919], [3.799395, 3.975448, 1.950389], [6.521035, 1.258483, 1.952933], [2.439029, 2.585614, 3.796579], [2.464467, 5.323131, 4.08101], [5.17532, 2.648668, 3.78442], [7.967527, -0.104499, 3.909363], [7.869054, 2.630748, 3.79242], [8.736717, 2.314966, 13.663179], [2.739025, 3.434107, 13.658883], [10.340836, 4.474862, 13.658632], [7.060342, 0.152243, 13.657279], [1.098989, 1.235306, 13.956837], [2.460386, 5.326058, 11.782465], [4.629217, 3.687313, 11.81994], [6.801887, 2.058163, 11.829706], [8.999257, 0.413018, 11.827506], [8.435077, 4.212093, 11.837398], [7.112818, 0.161826, 9.87055], [1.106276, 1.238576, 9.891199], [8.70065, 2.309288, 9.886565], [2.748231, 3.389016, 9.886207], [10.338313, 4.506694, 9.895637], [8.984179, 0.418238, 7.940297], [2.992163, 1.494121, 7.958459], [2.466877, 5.314425, 7.994995], [4.65166, 3.672168, 7.950269], [6.825213, 2.062434, 7.984332], [2.741565, 3.423524, 6.131785], [10.350513, 4.480357, 6.128841], [6.529767, 0.018856, 5.642606], [1.134967, 1.193421, 5.881809], [8.754955, 2.321831, 6.109757], [2.427498, -0.105835, 15.990244], [7.874185, 5.303895, 15.995273], [5.169361, -0.116879, 15.69029], [5.176337, 2.624605, 15.989358], [5.190015, 5.312328, 15.992093], [3.804273, 1.232348, 17.822413], [6.524825, -1.456294, 17.823211], [3.789309, 6.680376, 17.822214], [6.527417, 3.966812, 17.86459], [6.535269, 6.685389, 17.827064], [5.140929, 2.595842, 0.020786], [5.145592, 5.342291, 0.007898], [2.447213, -0.129136, 0.0208], [7.905258, 5.335152, 0.020069], [5.166201, -0.109644, 0.016561], [6.520905, 3.967699, 1.906731], [6.5249, 6.673834, 1.933328], [3.794585, 1.239401, 1.947852], [6.527994, -1.45596, 1.95742], [3.784935, 6.679536, 1.953338], [7.866851, 5.285614, 3.775058], [5.037838, -0.117938, 3.94042], [10.605069, 5.350657, 3.79346], [5.184778, 5.3116, 3.784502], [2.403697, -0.110108, 3.778299], [3.301044, -0.400241, 13.660976], [8.175756, 6.149907, 13.660495], [4.905831, 1.757628, 13.658343], [4.340628, 5.59108, 13.657585], [6.535507, 3.955411, 13.959423], [5.183685, -0.127293, 11.791843], [7.368338, -1.744702, 11.827773], [4.09659, 7.49608, 11.821556], [6.280929, 5.829511, 11.825844], [2.999367, 1.49562, 11.835325], [4.385988, 5.590312, 9.894159], [6.544701, 3.954905, 9.896007], [3.262368, -0.412072, 9.894252], [8.194778, 6.105184, 9.892828], [4.8994, 1.79304, 9.892046], [6.27547, 5.830755, 7.968143], [8.440791, 4.22043, 7.946748], [5.178369, -0.127699, 8.043526], [7.391541, -1.737388, 7.968456], [4.091808, 7.495616, 7.963044], [8.180855, 6.159927, 6.135329], [4.92913, 1.739108, 6.130047], [4.348142, 5.578537, 6.12813], [6.557025, 3.944309, 5.831837], [3.284729, -0.413883, 6.130645]]}, "relaxed_by_dft_angstrom": {"symbols": ["Ir", "Ir", "Ir", "Ir", "Ir", "Ir", "Ir", "Ir", "Ir", "Ir", "Ir", "Ir", "Ir", "Ir", "Ir", "Ir", "Ir", "Ir", "Ir", "Ir", "Ir", "Ir", "Ir", "Ir", "Ir", "Ir", "Ir", "Ir", "Ir", "Ir", "Ir", "Ir", "Ir", "Ir", "Ir", "Ir", "Ir", "Ir", "Ir", "Ir", "Ir", "Ir", "Ir", "Ir", "Ir", "Ir", "Ir", "S", "Ir", "Ir", "Ir", "Ir", "Ir", "Ir", "Ir", "Ir", "Ir", "Ir", "Ir", "Ir", "Ir", "Ir", "Ir", "Ir", "Ir", "Ir", "Ir", "Ir", "Ir", "Ir", "Ir", "Ir", "Ir", "Ir", "Ir", "Ir", "Ir", "Ir", "Ir", "Ir", "Ir", "Ir", "Ir", "Ir", "Ir", "Ir", "Ir", "Ir", "Ir", "Ir", "Ir", "Ir", "Ir", "Ir", "Ir", "Ir", "Ir", "Ir", "Ir", "Ir"], "cell": [[8.154992, -2.718331, 0.0], [2.718331, 8.154992, 0.0], [0.0, 0.0, 19.742347]], "positions": [[7.859739, 2.62426, 15.990674], [2.425964, 2.590848, 15.997118], [2.446096, 5.321886, 15.686598], [10.600122, 5.352047, 15.985889], [7.897522, -0.113298, 15.99117], [9.232494, 3.963438, 17.824181], [3.794938, 3.979599, 17.821593], [6.50103, 1.255904, 17.820994], [1.074435, 1.253571, 17.858881], [9.24347, 1.257657, 17.820776], [10.569423, 5.336068, 0.02358], [7.86268, -0.07886, 0.023631], [7.881646, 2.593305, 0.021724], [2.447062, 2.623473, 0.013711], [2.431553, 5.336435, 0.014384], [1.047471, 1.279412, 1.941007], [9.241631, 1.259662, 1.952912], [9.236411, 3.967778, 1.950532], [3.790479, 3.983928, 1.946854], [6.507537, 1.267841, 1.955231], [2.440692, 2.601076, 3.785044], [2.455774, 5.327531, 4.081007], [5.166142, 2.658777, 3.789509], [7.985564, -0.078049, 3.954386], [7.860687, 2.642356, 3.789585], [8.742588, 2.309043, 13.666161], [2.754634, 3.423767, 13.660947], [10.349192, 4.466611, 13.663488], [7.07289, 0.145781, 13.652822], [1.110904, 1.229858, 13.954348], [2.472423, 5.316713, 11.786082], [4.644592, 3.678098, 11.821882], [6.814178, 2.052685, 11.82764], [9.010128, 0.403636, 11.831423], [8.447558, 4.205968, 11.839275], [7.127666, 0.153441, 9.869042], [1.116921, 1.229963, 9.892368], [8.715955, 2.296288, 9.889033], [2.764162, 3.37989, 9.890205], [10.347179, 4.489598, 9.897448], [9.005666, 0.408068, 7.940559], [3.002142, 1.478124, 7.95919], [2.478836, 5.299715, 7.991326], [4.671644, 3.666842, 7.948038], [6.841279, 2.055092, 7.980633], [2.765963, 3.40772, 6.130244], [10.36434, 4.473442, 6.130847], [6.483538, -0.013837, 5.593954], [1.151582, 1.188555, 5.900203], [8.774464, 2.309821, 6.097413], [2.419442, -0.098881, 15.987781], [7.863382, 5.310938, 15.996889], [5.159508, -0.114818, 15.692803], [5.166464, 2.631463, 15.98539], [5.177562, 5.319573, 15.9963], [3.793096, 1.241633, 17.820221], [6.513724, -1.447321, 17.821337], [3.779122, 6.688535, 17.820964], [6.519474, 3.97504, 17.867342], [6.527938, 6.693707, 17.82499], [5.128416, 2.602026, 0.019956], [5.132134, 5.351317, 0.004181], [2.431275, -0.119887, 0.018483], [7.894475, 5.346014, 0.022114], [5.1543, -0.099242, 0.015295], [6.509911, 3.980865, 1.904445], [6.510003, 6.685045, 1.924765], [3.778521, 1.244177, 1.942319], [6.511477, -1.440651, 1.967966], [3.769984, 6.691098, 1.952247], [7.851342, 5.294662, 3.772266], [4.995118, -0.108116, 3.916378], [10.585175, 5.355583, 3.79961], [5.167918, 5.325574, 3.779776], [2.377784, -0.093767, 3.780575], [3.311272, -0.403416, 13.665189], [8.187491, 6.143278, 13.662062], [4.918802, 1.752524, 13.655554], [4.350905, 5.585423, 13.655113], [6.543466, 3.955284, 13.963722], [5.197644, -0.134196, 11.789751], [7.380568, -1.752896, 11.828815], [4.106831, 7.488059, 11.823465], [6.291195, 5.822204, 11.828079], [3.013652, 1.487047, 11.831172], [4.396701, 5.583028, 9.899676], [6.558275, 3.947624, 9.895566], [3.272855, -0.418519, 9.896832], [8.208159, 6.093131, 9.891446], [4.914372, 1.786058, 9.887218], [6.289419, 5.827722, 7.973975], [8.457026, 4.201029, 7.947342], [5.189682, -0.145848, 8.044148], [7.409619, -1.749505, 7.970909], [4.10055, 7.488023, 7.962021], [8.189788, 6.132015, 6.144744], [4.948047, 1.731805, 6.145027], [4.363466, 5.572003, 6.13201], [6.558667, 3.926687, 5.827511], [3.295475, -0.423272, 6.124203]]}}, {"cell": "Σ5(100) twist boundary with one S", "site": "in place of one Ir, 0.7 Å from site 2, 4 neighbours at 2.37 Å and the next at 2.95", "energy_from_the_grain_eV": -1.315, "k_mesh": [4, 4, 2], "energy_eV": -1183815.3875545321, "stress_GPa": [[0.5663, 0.0, -0.0], [0.0, 0.5663, 0.0], [-0.0, 0.0, -1.357]], "total_site_moment_bohr_magnetons": 0.0, "start_made_by": "relaxation in the learned potential PET-OMat", "start_angstrom": {"symbols": ["Ir", "Ir", "Ir", "Ir", "Ir", "Ir", "Ir", "Ir", "Ir", "Ir", "Ir", "Ir", "Ir", "Ir", "Ir", "Ir", "Ir", "Ir", "Ir", "Ir", "Ir", "Ir", "Ir", "Ir", "Ir", "Ir", "Ir", "Ir", "Ir", "Ir", "Ir", "Ir", "Ir", "Ir", "Ir", "Ir", "Ir", "Ir", "Ir", "Ir", "Ir", "Ir", "Ir", "Ir", "Ir", "Ir", "Ir", "Ir", "S", "Ir", "Ir", "Ir", "Ir", "Ir", "Ir", "Ir", "Ir", "Ir", "Ir", "Ir", "Ir", "Ir", "Ir", "Ir", "Ir", "Ir", "Ir", "Ir", "Ir", "Ir", "Ir", "Ir", "Ir", "Ir", "Ir", "Ir", "Ir", "Ir", "Ir", "Ir", "Ir", "Ir", "Ir", "Ir", "Ir", "Ir", "Ir", "Ir", "Ir", "Ir", "Ir", "Ir", "Ir", "Ir", "Ir", "Ir", "Ir", "Ir", "Ir", "Ir"], "cell": [[8.154992, -2.718331, 0.0], [2.718331, 8.154992, 0.0], [0.0, 0.0, 19.742347]], "positions": [[7.864753, 2.605897, 15.99008], [2.439798, 2.575828, 15.99167], [2.450028, 5.316212, 15.695874], [10.615249, 5.338265, 15.99167], [7.908742, -0.130679, 15.99167], [9.246196, 3.943187, 17.819299], [3.808853, 3.970906, 17.819299], [6.513664, 1.238374, 17.819299], [1.090862, 1.238716, 17.86013], [9.260414, 1.23899, 17.820537], [10.582886, 5.309646, 0.018141], [7.880124, -0.098315, 0.018141], [7.888952, 2.575334, 0.008165], [2.472163, 2.604447, 0.018141], [2.450028, 5.316212, 0.013773], [1.090862, 1.238716, 1.8943], [9.257851, 1.25139, 1.93713], [9.23336, 3.934669, 1.939532], [3.821689, 3.979424, 1.939532], [6.505147, 1.25121, 1.939532], [2.457634, 2.60787, 3.772926], [2.450028, 5.316212, 4.104591], [5.175593, 2.621005, 3.788861], [7.8767, -0.112844, 3.772926], [7.863564, 2.605116, 3.788861], [8.724205, 2.318138, 13.663404], [2.727633, 3.436941, 13.663839], [10.327415, 4.477152, 13.663839], [7.047631, 0.157155, 13.663839], [1.090862, 1.238716, 13.960674], [2.450028, 5.316212, 11.798903], [4.631365, 3.702774, 11.834109], [6.781797, 2.060887, 11.834109], [8.985491, 0.414786, 11.834218], [8.423683, 4.211318, 11.834109], [7.091253, 0.165698, 9.899901], [1.090862, 1.238716, 9.88853], [8.683077, 2.320542, 9.907602], [2.736174, 3.393316, 9.899901], [10.318874, 4.520776, 9.899901], [8.987463, 0.413537, 7.976508], [2.984016, 1.497109, 7.976508], [2.450028, 5.316212, 8.006204], [4.634811, 3.701185, 7.971795], [6.783386, 2.064332, 7.971795], [2.750177, 3.44405, 6.147479], [10.304871, 4.470043, 6.147479], [7.040521, 0.179698, 6.147479], [1.090862, 1.238716, 5.162083], [8.721161, 2.300042, 6.133204], [2.427975, -0.110219, 15.99167], [7.878673, 5.294276, 15.99008], [5.168358, -0.12045, 15.695874], [5.176374, 2.619816, 15.99008], [5.190294, 5.308196, 15.99008], [3.809469, 1.224156, 17.820537], [6.527248, -1.465055, 17.820537], [3.794633, 6.675102, 17.820537], [6.527524, 3.957046, 17.853405], [6.541384, 6.675719, 17.819299], [5.145811, 2.595619, 0.008165], [5.166096, 5.338758, 0.008165], [2.456593, -0.142584, 0.018141], [7.909237, 5.318474, 0.008165], [5.168358, -0.12045, 0.013773], [6.527524, 3.957046, 1.916446], [6.549901, 6.662883, 1.939532], [3.821869, 1.226719, 1.93713], [6.514848, -1.467618, 1.93713], [3.797197, 6.662702, 1.93713], [7.879454, 5.293087, 3.788861], [5.168358, -0.12045, 4.104591], [10.597414, 5.306223, 3.772926], [5.191484, 5.308977, 3.788861], [2.460018, -0.128055, 3.772926], [3.289087, -0.398054, 13.663839], [8.166431, 6.153727, 13.663404], [4.888617, 1.760365, 13.663404], [4.330842, 5.595954, 13.663404], [6.527524, 3.957046, 13.962906], [5.168358, -0.12045, 11.798903], [7.351454, -1.73998, 11.834218], [4.069557, 7.499307, 11.834218], [6.273251, 5.853205, 11.834109], [2.985264, 1.499081, 11.834218], [4.371971, 5.593551, 9.907602], [6.527524, 3.957046, 9.903781], [3.245464, -0.406597, 9.899901], [8.164029, 6.1126, 9.907602], [4.891019, 1.801492, 9.907602], [6.271662, 5.84976, 7.971795], [8.420237, 4.212907, 7.971795], [5.168358, -0.12045, 8.006204], [7.352702, -1.738008, 7.976508], [4.067585, 7.500556, 7.976508], [8.184527, 6.150683, 6.133204], [4.870521, 1.763409, 6.133204], [4.333886, 5.61405, 6.133204], [6.527524, 3.957046, 5.821018], [3.296197, -0.420597, 6.147479]]}, "relaxed_by_dft_angstrom": {"symbols": ["Ir", "Ir", "Ir", "Ir", "Ir", "Ir", "Ir", "Ir", "Ir", "Ir", "Ir", "Ir", "Ir", "Ir", "Ir", "Ir", "Ir", "Ir", "Ir", "Ir", "Ir", "Ir", "Ir", "Ir", "Ir", "Ir", "Ir", "Ir", "Ir", "Ir", "Ir", "Ir", "Ir", "Ir", "Ir", "Ir", "Ir", "Ir", "Ir", "Ir", "Ir", "Ir", "Ir", "Ir", "Ir", "Ir", "Ir", "Ir", "S", "Ir", "Ir", "Ir", "Ir", "Ir", "Ir", "Ir", "Ir", "Ir", "Ir", "Ir", "Ir", "Ir", "Ir", "Ir", "Ir", "Ir", "Ir", "Ir", "Ir", "Ir", "Ir", "Ir", "Ir", "Ir", "Ir", "Ir", "Ir", "Ir", "Ir", "Ir", "Ir", "Ir", "Ir", "Ir", "Ir", "Ir", "Ir", "Ir", "Ir", "Ir", "Ir", "Ir", "Ir", "Ir", "Ir", "Ir", "Ir", "Ir", "Ir", "Ir"], "cell": [[8.154992, -2.718331, 0.0], [2.718331, 8.154992, 0.0], [0.0, 0.0, 19.742347]], "positions": [[7.864761, 2.60645, 15.991704], [2.441057, 2.576555, 15.990498], [2.450028, 5.316212, 15.698126], [10.613991, 5.337538, 15.990498], [7.908015, -0.129421, 15.990498], [9.246395, 3.942398, 17.819532], [3.808652, 3.971695, 17.819532], [6.512876, 1.238175, 17.819532], [1.090862, 1.238716, 17.858388], [9.263197, 1.238922, 17.820083], [10.585156, 5.31158, 0.015719], [7.882058, -0.100586, 0.015719], [7.887932, 2.575429, 0.008478], [2.469892, 2.602512, 0.015719], [2.450028, 5.316212, 0.017853], [1.090862, 1.238716, 1.90217], [9.25883, 1.258211, 1.935178], [9.233159, 3.94129, 1.939756], [3.821889, 3.972803, 1.939756], [6.511768, 1.251411, 1.939756], [2.461702, 2.612878, 3.77124], [2.450028, 5.316212, 4.107499], [5.175725, 2.618747, 3.79122], [7.871692, -0.108775, 3.77124], [7.865824, 2.605248, 3.79122], [8.724319, 2.319486, 13.664841], [2.726981, 3.437859, 13.663243], [10.328067, 4.476234, 13.663243], [7.046711, 0.156504, 13.663243], [1.090862, 1.238716, 13.960553], [2.450028, 5.316212, 11.796952], [4.631846, 3.701256, 11.835265], [6.783315, 2.061369, 11.835265], [8.985491, 0.415496, 11.834776], [8.423201, 4.212837, 11.835265], [7.09048, 0.164617, 9.899485], [1.090862, 1.238716, 9.8934], [8.683498, 2.323891, 9.908317], [2.735094, 3.39409, 9.899485], [10.319954, 4.520003, 9.899485], [8.988356, 0.409434, 7.976636], [2.979912, 1.496214, 7.976636], [2.450028, 5.316212, 7.999987], [4.630693, 3.700256, 7.971442], [6.784314, 2.060216, 7.971442], [2.758212, 3.447461, 6.142482], [10.296836, 4.466632, 6.142482], [7.037109, 0.187735, 6.142482], [1.090862, 1.238716, 5.129367], [8.717177, 2.289616, 6.137701], [2.428702, -0.111478, 15.990498], [7.87812, 5.294284, 15.991704], [5.168358, -0.12045, 15.698126], [5.176928, 2.619809, 15.991704], [5.190287, 5.307642, 15.991704], [3.809399, 1.221373, 17.820083], [6.527318, -1.462273, 17.820083], [3.791851, 6.675171, 17.820083], [6.527524, 3.957046, 17.855491], [6.542172, 6.675918, 17.819532], [5.145906, 2.596638, 0.008478], [5.167116, 5.338664, 0.008478], [2.454659, -0.140314, 0.015719], [7.909142, 5.317454, 0.008478], [5.168358, -0.12045, 0.017853], [6.527524, 3.957046, 1.920639], [6.54328, 6.662681, 1.939756], [3.828689, 1.22574, 1.935178], [6.508028, -1.46664, 1.935178], [3.796218, 6.655881, 1.935178], [7.879323, 5.295346, 3.79122], [5.168358, -0.12045, 4.107499], [10.593346, 5.301214, 3.77124], [5.189224, 5.308845, 3.79122], [2.465025, -0.132124, 3.77124], [3.290006, -0.397403, 13.663243], [8.165085, 6.153842, 13.664841], [4.889963, 1.760251, 13.664841], [4.330728, 5.594607, 13.664841], [6.527524, 3.957046, 13.96374], [5.168358, -0.12045, 11.796952], [7.350743, -1.739978, 11.834776], [4.069557, 7.498596, 11.834776], [6.271733, 5.852724, 11.835265], [2.985974, 1.499079, 11.834776], [4.37155, 5.590202, 9.908317], [6.527524, 3.957046, 9.907974], [3.246237, -0.405516, 9.899485], [8.160679, 6.11302, 9.908317], [4.894368, 1.801072, 9.908317], [6.270734, 5.853877, 7.971442], [8.424355, 4.213836, 7.971442], [5.168358, -0.12045, 7.999987], [7.356805, -1.737114, 7.976636], [4.066692, 7.504658, 7.976636], [8.194954, 6.1467, 6.137701], [4.860094, 1.767393, 6.137701], [4.33787, 5.624477, 6.137701], [6.527524, 3.957046, 5.832613], [3.299608, -0.428634, 6.142482]]}}], "run_times": ["r²SCAN equation of state in the DFT code (1 atoms): 7 s on 16 vCPUs (AMD EPYC).", "vibrations with the learned potential PET-OMat (108 atoms): 88 s on 16 vCPUs (AMD EPYC).", "search for sites, and vibrations, with the learned potential PET-OMat, 4 runs (88 to 108 atoms): 156 to 304 s each on 16 vCPUs (AMD EPYC, Intel Xeon).", "r²SCAN relaxation, 12 runs (88 to 108 atoms): 32 to 6,170 s each on 16 vCPUs (AMD EPYC, Intel Xeon).", "r²SCAN relaxation (108 atoms): 420 s on 60 vCPUs (AMD EPYC).", "search for the boundary's structure with the learned potential PET-OMat, 3 runs (88 to 100 atoms): 63 to 69 s each on 16 vCPUs (AMD EPYC)."]}